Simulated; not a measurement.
{"material": "VH₂ on Si(001)", "family": "metallic compounds on silicon and germanium", "design": {"semiconductor": "Si", "face": "(001)", "contact": "VH2"}, "name": "VH₂ on Si(001)", "semiconductor": "Si", "semiconductor_face": "(001)", "contact": "VH2", "contact_structure": "relaxed from COD 1538936", "contact_space_group": "Fm-3m", "spin": "none, so any magnetic order is left out", "terminating_element": null, "segregated_element": null, "method": "Periodic cells of alternating semiconductor and contact, each with two interfaces and its own orientation of the contact, which takes the strain. The learned potential PET-MAD chose each cell's endings and arrangement. Our DFT code then relaxed all but the semiconductor's middle in r²SCAN (PAW, 480 eV). A barrier joins r²SCAN's Fermi level to the bulk's HSE06 band edges through the electrostatic potential in that middle, with spin–orbit coupling in the valence edge. It and the interface energy are means of the cell's two interfaces. The interface energy is against the bulk semiconductor and the strained contact, whose strain energy is the learned potential's, at the chemical potentials given, which are in the middle of any range that is left free, and against the pure element for any added atoms. That with no reservoir has each cell at the potentials that favour it least, of those that the two crystals allow. A relaxation has settled once its forces are under 0.12 eV/Å and the next step promises under 0.03 eV, or once they are under 0.35 eV/Å and two steps have gained under 0.03 eV.", "check_against_measurements": {"summary": "This method failed its comparison with measurements on such contacts. Against published barriers of 12 compound contacts on Si and Ge, half of them sputtered nitrides and most with one reading, it was 0.30 eV off (root mean square). The difference between two contacts was 0.36 eV off, which is worse than the 0.26 eV of predicting none, and had the right sign in only 7 of 18 pairs that differ by 0.2 eV or more. Three of the nitrides, including the worst miss, had an amorphous layer at the interface, which the calculation lacks, but it fails without them too. SiGe and interface energies are unchecked. So these values are this method's, and aren't known to be a real contact's.", "properties": {}}, "notes": ["every interface is clean and at 0 K; the search lets the outer 3 to 4 Å of each crystal mix, which for a reactive metal can take up most or all of the contact, as that may be only 11 Å thick", "the search is short and can miss the lowest arrangement, and the barriers have no image lowering or band bending", "the k-mesh is shifted to leave out the zone's centre, so states at a band's very edge aren't sampled; a negative barrier means that the Fermi level lies in the band, and its size is rough", "VASP supplied the band edges' small steps from the k-mesh to the true extrema, and the spin–orbit shift"], "caution": "Some of these results are doubtful; see the notes after them.", "electron_barrier_eV": 0.43, "hole_barrier_eV": 0.69, "hse06_band_gap_eV": 1.12, "interface_energy_J_per_m2": 1.33, "interface_energy_with_no_reservoir_J_per_m2": 1.67, "values_are": "means over the cells", "cells_without_a_result": 0, "barrier_standard_error_eV": 0.07, "barrier_standard_error_is": "from the 0.14 eV by which such a contact's cells usually scatter", "chemical_potentials_against_the_elements_eV": {"Si": 0.0, "V": -0.35, "H": -0.18}, "cells": [{"contact_face": "(100)", "contact_strains_percent": [1.9, 1.9], "area_angstrom2": 118.4, "formula": "H156Si143V93", "electron_barrier_eV": 0.49, "hole_barrier_eV": 0.63, "interface_energy_J_per_m2": 1.28, "depth_of_the_deepest_atom_whose_bonding_differs_from_the_bulks_angstrom": 4.1, "k_mesh": [4, 4, 1], "largest_force_eV_per_angstrom": 0.087, "relaxation_settled": true, "thickest_mixed_layer_angstrom": 1.8, "contact_atoms": 249, "contact_atoms_over_3.6_angstrom_from_the_semiconductors": 146, "structure_from_the_learned_potential": {"lattice_angstrom": [[7.693, 7.693, 0.0], [-7.693, 7.693, 0.0], [-1.065, -3.937, 37.477]], "species": ["H", "H", "H", "H", "H", "H", "H", "H", "H", "H", "H", "H", "H", "H", "H", "H", "H", "H", "H", "H", "H", "H", "H", "H", "H", "H", "V", "V", "V", "V", "V", "V", "V", "V", "V", "V", "V", "V", "V", "H", "H", "H", "H", "H", "H", "H", "H", "H", "H", "H", "H", "H", "H", "H", "H", "H", "H", "H", "H", "H", "H", "H", "H", "H", "H", "V", "V", "V", "V", "V", "V", "V", "V", "V", "V", "V", "V", "V", "Si", "Si", "Si", "Si", "Si", "Si", "Si", "Si", "Si", "Si", "V", "Si", "Si", "Si", "Si", "Si", "Si", "Si", "Si", "Si", "Si", "Si", "Si", "Si", "Si", "Si", "Si", "Si", "Si", "Si", "Si", "Si", "Si", "Si", "Si", "Si", "Si", "Si", "Si", "Si", "Si", "Si", "Si", "Si", "Si", "Si", "Si", "Si", "Si", "Si", "Si", "Si", "Si", "Si", "Si", "Si", "Si", "Si", "Si", "Si", "Si", "Si", "Si", "Si", "Si", "Si", "Si", "Si", "Si", "Si", "Si", "Si", "Si", "Si", "Si", "Si", "Si", "Si", "Si", "Si", "Si", "Si", "Si", "Si", "Si", "Si", "Si", "Si", "Si", "Si", "Si", "Si", "Si", "Si", "Si", "Si", "Si", "Si", "Si", "Si", "Si", "Si", "Si", "Si", "Si", "Si", "Si", "Si", "Si", "Si", "Si", "Si", "Si", "Si", "Si", "Si", "Si", "Si", "Si", "Si", "Si", "Si", "Si", "Si", "Si", "Si", "Si", "Si", "V", "Si", "Si", "Si", "Si", "Si", "Si", "Si", "Si", "Si", "Si", "Si", "Si", "Si", "Si", "Si", "Si", "V", "V", "V", "V", "V", "V", "V", "V", "V", "V", "V", "V", "V", "H", "H", "H", "H", "H", "H", "H", "H", "H", "H", "H", "H", "H", "H", "H", "H", "H", "H", "H", "H", "H", "H", "H", "H", "H", "H", "V", "V", "V", "V", "V", "V", "V", "V", "V", "V", "V", "V", "V", "H", "H", "H", "H", "H", "H", "H", "H", "H", "H", "H", "H", "H", "H", "H", "H", "H", "H", "H", "H", "H", "H", "H", "H", "H", "H", "V", "V", "V", "V", "V", "V", "V", "V", "V", "V", "V", "V", "V", "H", "H", "H", "H", "H", "H", "H", "H", "H", "H", "H", "H", "H", "H", "H", "H", "H", "H", "H", "H", "H", "H", "H", "H", "H", "H", "V", "V", "V", "V", "V", "V", "V", "V", "V", "V", "V", "V", "V", "H", "H", "H", "H", "H", "H", "H", "H", "H", "H", "H", "H", "H", "H", "H", "H", "H", "H", "H", "H", "H", "H", "H", "H", "H", "H", "V", "V", "V", "V", "V", "V", "V", "V", "V", "V", "V", "V", "V"], "cartesian_positions_angstrom": [[0.882, 2.594, -17.058], [-0.915, 3.784, -17.049], [-6.217, 7.314, -17.049], [0.278, 5.573, -17.043], [-0.317, 0.808, -17.048], [0.298, 13.245, -17.039], [-0.318, 8.529, -17.04], [-2.675, 12.65, -17.037], [-0.901, 11.459, -17.035], [2.067, 12.046, -17.028], [3.825, 10.872, -17.035], [6.203, 6.738, -17.036], [-4.43, 6.152, -17.034], [5.599, 9.686, -17.034], [2.09, 4.37, -17.032], [-5.003, 9.114, -17.036], [-1.517, 6.749, -17.028], [0.875, 10.279, -17.021], [1.481, 7.332, -17.021], [-2.095, 9.698, -17.023], [-2.688, 4.991, -17.022], [4.416, 7.913, -17.018], [2.651, 9.084, -17.012], [-3.849, 10.872, -17.018], [3.249, 6.142, -17.013], [-3.272, 7.948, -17.013], [-6.501, 8.803, -16.059], [0.584, 4.077, -16.032], [-0.03, 7.068, -16.022], [-1.207, 12.951, -16.021], [-2.407, 3.482, -16.021], [1.806, 13.542, -15.997], [-0.632, 9.977, -15.992], [5.883, 8.205, -15.99], [2.377, 10.557, -15.979], [3.572, 4.657, -15.978], [-2.997, 6.485, -15.964], [-3.542, 9.416, -15.959], [2.963, 7.624, -15.951], [0.289, 13.265, -15.07], [-0.27, 0.776, -15.056], [-0.933, 3.851, -15.056], [0.252, 5.578, -15.05], [0.934, 2.572, -15.048], [-6.181, 7.351, -15.014], [0.865, 10.216, -15.016], [2.095, 4.292, -15.015], [2.142, 12.064, -14.996], [-0.968, 11.459, -14.996], [1.43, 7.327, -14.996], [-2.713, 4.987, -14.995], [5.523, 9.693, -14.993], [-5.055, 9.105, -14.986], [-1.532, 6.881, -14.967], [6.214, 6.71, -14.971], [3.317, 6.124, -14.953], [-0.374, 8.508, -14.938], [-2.646, 12.65, -14.93], [3.848, 10.829, -14.917], [2.647, 9.092, -14.913], [-4.447, 6.178, -14.908], [-3.825, 10.884, -14.906], [-2.085, 9.711, -14.886], [4.432, 7.906, -14.89], [-3.278, 7.96, -14.88], [-0.606, 2.306, -14.149], [0.586, 11.77, -14.126], [1.76, 5.792, -14.042], [-1.234, 5.378, -14.029], [0.048, 14.704, -14.006], [2.351, 2.833, -13.892], [1.102, 8.774, -13.89], [-4.816, 7.695, -13.86], [-4.118, 4.647, -13.855], [4.795, 6.406, -13.825], [4.119, 9.365, -13.82], [-2.339, 11.211, -13.798], [-1.799, 8.258, -13.743], [0.58, 4.078, -12.834], [2.752, 7.485, -12.716], [6.138, 8.262, -12.705], [2.036, 10.645, -12.655], [-2.005, 3.596, -12.574], [-0.859, 12.943, -12.534], [3.477, 4.693, -12.522], [-0.514, 10.062, -12.443], [0.027, 6.914, -12.453], [-3.206, 6.557, -12.435], [1.815, 13.374, -12.447], [0.977, 1.03, -12.43], [-3.624, 9.495, -12.36], [3.698, 11.564, -11.357], [4.462, 7.611, -11.214], [-0.426, 3.868, -10.818], [-0.068, 12.735, -10.227], [-3.788, 5.89, -10.208], [0.178, 1.747, -10.201], [-0.023, 6.039, -10.186], [3.759, 4.873, -10.162], [-0.046, 10.316, -10.125], [-3.806, 10.128, -10.064], [3.93, 9.593, -10.097], [-1.985, 13.339, -8.954], [1.881, 13.48, -8.973], [1.906, 9.624, -8.902], [1.918, 5.712, -8.89], [-1.902, 9.718, -8.794], [-1.795, 1.864, -8.832], [-1.906, 5.899, -8.8], [-5.698, 9.612, -8.781], [1.978, 11.558, -7.533], [1.929, 7.677, -7.546], [5.742, 7.601, -7.542], [-1.864, 3.864, -7.523], [-5.788, 7.658, -7.504], [1.873, 3.846, -7.437], [-1.938, 7.783, -7.445], [-1.918, 11.573, -7.39], [-0.028, -0.023, -6.148], [-0.016, 3.851, -6.086], [3.886, 11.544, -6.149], [-3.871, 7.689, -6.115], [-3.87, 11.55, -6.098], [3.838, 7.688, -6.146], [0.016, 7.69, -6.134], [0.048, 11.554, -6.12], [0.0, 1.923, -4.76], [0.0, 5.77, -4.76], [-3.846, 5.77, -4.76], [-3.846, 9.616, -4.76], [3.846, 5.77, -4.76], [3.846, 9.616, -4.76], [0.0, 9.616, -4.76], [0.0, 13.462, -4.76], [-5.77, 5.77, -3.4], [1.923, 1.923, -3.4], [-1.923, 1.923, -3.4], [-1.923, 5.77, -3.4], [-1.923, 9.616, -3.4], [5.77, 5.77, -3.4], [1.923, 5.77, -3.4], [1.923, 9.616, -3.4], [-5.77, 7.693, -2.04], [1.923, 3.846, -2.04], [-1.923, 3.846, -2.04], [-1.923, 7.693, -2.04], [-1.923, 11.539, -2.04], [5.77, 7.693, -2.04], [1.923, 7.693, -2.04], [1.923, 11.539, -2.04], [3.846, 11.539, -0.68], [-3.846, 7.693, -0.68], [0.0, 0.0, -0.68], [0.0, 3.846, -0.68], [0.0, 7.693, -0.68], [0.0, 11.539, -0.68], [3.846, 3.846, -0.68], [3.846, 7.693, -0.68], [-3.846, 5.77, 0.68], [-3.846, 9.616, 0.68], [0.0, 1.923, 0.68], [0.0, 5.77, 0.68], [0.0, 9.616, 0.68], [0.0, 13.462, 0.68], [3.846, 5.77, 0.68], [3.846, 9.616, 0.68], [-1.923, 1.923, 2.04], [-1.923, 5.77, 2.04], [1.923, 13.462, 2.04], [-5.77, 9.616, 2.04], [1.923, 5.77, 2.04], [1.923, 9.616, 2.04], [-1.923, 9.616, 2.04], [5.77, 5.77, 2.04], [-1.923, 3.846, 3.4], [-1.923, 7.693, 3.4], [-5.77, 7.693, 3.4], [1.923, 3.846, 3.4], [1.923, 7.693, 3.4], [1.923, 11.539, 3.4], [-1.923, 11.539, 3.4], [5.77, 7.693, 3.4], [0.0, 0.0, 4.76], [0.0, 3.846, 4.76], [-3.846, 3.846, 4.76], [-3.846, 7.693, 4.76], [3.846, 3.846, 4.76], [3.846, 7.693, 4.76], [0.0, 7.693, 4.76], [0.0, 11.539, 4.76], [0.041, 1.951, 6.176], [-0.022, 5.715, 6.169], [-3.808, 5.784, 6.07], [-3.895, 9.617, 6.152], [3.768, 5.753, 6.175], [3.855, 9.649, 6.156], [-0.013, 9.572, 6.068], [0.08, 13.48, 6.072], [-1.942, 9.52, 7.403], [5.814, 5.77, 7.326], [-1.992, 5.425, 7.446], [-5.657, 5.839, 7.44], [1.856, 9.492, 7.468], [-1.882, 2.331, 7.522], [1.836, 5.64, 7.642], [-5.73, 9.62, 7.664], [3.634, 11.514, 8.068], [5.703, 7.83, 8.424], [1.218, 11.498, 8.504], [-1.289, 11.489, 8.485], [1.854, 3.759, 9.312], [-5.341, 8.437, 9.676], [-1.784, 6.109, 9.65], [-4.639, 5.698, 9.663], [1.408, 6.663, 9.711], [-2.2, 8.899, 9.663], [0.946, 9.306, 9.714], [-1.188, 3.046, 9.743], [3.689, 9.984, 9.861], [-0.312, 0.092, 9.987], [4.128, 7.173, 10.003], [-2.978, 12.028, 10.03], [0.072, 12.805, 10.106], [1.92, 11.402, 10.918], [-2.889, 4.276, 11.047], [-1.095, 10.775, 11.02], [0.061, 4.856, 10.986], [-4.079, 10.128, 11.075], [-0.448, 7.768, 11.044], [-3.469, 7.294, 11.078], [5.475, 8.948, 11.187], [2.985, 5.413, 11.22], [0.697, 1.991, 11.157], [5.982, 6.048, 11.428], [-6.324, 6.708, 11.306], [2.504, 8.383, 11.315], [0.436, 11.061, 12.076], [3.35, 11.687, 12.127], [-2.558, 10.441, 12.12], [-1.402, 4.584, 12.111], [-0.771, 9.281, 12.106], [-3.152, 5.771, 12.122], [-2.553, 2.806, 12.15], [-1.958, 7.527, 12.131], [3.315, 3.894, 12.19], [0.378, 3.462, 12.163], [-3.741, 8.73, 12.187], [-1.374, 12.162, 12.227], [-0.205, 6.301, 12.132], [1.639, 12.808, 12.166], [2.172, 9.963, 12.159], [1.474, 5.129, 12.184], [-0.754, 1.631, 12.226], [-5.518, 9.916, 12.19], [0.944, 8.081, 12.209], [4.005, 8.71, 12.275], [4.433, 5.729, 12.302], [-4.831, 6.989, 12.261], [-6.694, 8.223, 12.257], [-0.147, 14.084, 12.312], [5.728, 7.572, 12.326], [2.744, 6.874, 12.289], [0.132, 12.53, 13.185], [0.693, 9.614, 13.164], [-2.869, 11.915, 13.208], [-2.24, 9.002, 13.181], [-1.683, 6.049, 13.169], [-1.096, 3.121, 13.194], [3.66, 10.22, 13.197], [-4.606, 5.452, 13.199], [1.855, 3.685, 13.215], [1.243, 6.616, 13.233], [-5.206, 8.446, 13.25], [4.229, 7.223, 13.294], [7.231, 7.859, 13.291], [-1.37, 12.251, 14.239], [-0.775, 9.299, 14.222], [-2.55, 10.455, 14.239], [0.409, 11.065, 14.227], [-1.963, 7.525, 14.224], [2.169, 9.902, 14.231], [1.602, 12.857, 14.24], [-1.385, 4.589, 14.232], [-2.558, 2.805, 14.247], [-3.139, 5.764, 14.237], [3.361, 11.679, 14.241], [3.338, 3.966, 14.252], [0.379, 3.396, 14.25], [0.98, 8.129, 14.236], [4.538, 5.712, 14.274], [-0.177, 14.016, 14.266], [-0.23, 6.338, 14.244], [-3.712, 8.717, 14.247], [-4.911, 6.937, 14.252], [-0.79, 1.659, 14.271], [3.946, 8.744, 14.268], [1.568, 5.149, 14.259], [2.172, 2.225, 14.264], [2.725, 6.923, 14.278], [5.73, 7.536, 14.294], [-6.673, 8.138, 14.289], [0.088, 4.869, 15.279], [-0.492, 7.829, 15.264], [-3.438, 7.236, 15.268], [-4.034, 10.192, 15.281], [3.054, 5.45, 15.286], [2.458, 8.425, 15.272], [1.882, 11.376, 15.267], [-1.076, 10.78, 15.264], [6.025, 6.038, 15.28], [5.423, 9.024, 15.288], [-2.855, 4.284, 15.274], [-6.398, 6.637, 15.28], [0.693, 1.923, 15.295], [2.175, 9.902, 16.309], [1.589, 12.85, 16.311], [-1.37, 12.252, 16.312], [5.727, 7.53, 16.321], [-2.561, 2.809, 16.317], [-3.146, 5.759, 16.311], [-3.735, 8.711, 16.313], [-6.697, 8.123, 16.321], [0.396, 3.398, 16.322], [-0.194, 6.351, 16.312], [-0.78, 9.303, 16.305], [3.359, 3.973, 16.32], [2.762, 6.94, 16.317], [-1.383, 4.575, 16.317], [-1.963, 7.531, 16.309], [-4.917, 6.942, 16.313], [2.179, 2.208, 16.321], [1.571, 5.162, 16.32], [0.984, 8.121, 16.311], [0.402, 11.08, 16.308], [-2.552, 10.486, 16.312], [4.538, 5.752, 16.321], [3.942, 8.717, 16.319], [3.358, 11.676, 16.311], [-0.188, 14.04, 16.319], [-0.787, 1.619, 16.327], [1.286, 6.646, 17.348], [0.695, 9.603, 17.344], [-2.259, 9.01, 17.346], [-2.852, 11.967, 17.349], [4.243, 7.237, 17.347], [3.651, 10.198, 17.346], [-4.628, 5.464, 17.344], [0.107, 12.561, 17.346], [7.205, 7.829, 17.353], [-1.083, 3.099, 17.357], [-1.67, 6.056, 17.349], [-5.219, 8.422, 17.347], [1.877, 3.687, 17.354], [3.362, 11.679, 18.38], [-4.918, 6.941, 18.38], [-0.187, 14.041, 18.38], [-0.781, 1.618, 18.387], [-1.374, 4.578, 18.386], [-1.961, 7.532, 18.383], [-2.556, 10.486, 18.381], [2.179, 2.206, 18.387], [1.582, 5.165, 18.385], [0.994, 8.124, 18.382], [0.407, 11.08, 18.375], [4.538, 5.753, 18.381], [3.948, 8.72, 18.382], [-0.192, 6.347, 18.387], [-0.778, 9.301, 18.381], [-3.738, 8.716, 18.382], [3.359, 3.979, 18.385], [2.764, 6.939, 18.384], [2.174, 9.9, 18.381], [1.588, 12.86, 18.38], [-1.374, 12.264, 18.381], [5.722, 7.538, 18.384], [-2.564, 2.806, 18.385], [-3.15, 5.76, 18.382], [-6.698, 8.128, 18.384], [0.399, 3.391, 18.391], [2.469, 8.425, 19.42], [1.887, 11.385, 19.413], [-1.074, 10.782, 19.416], [6.015, 6.053, 19.417], [5.423, 9.022, 19.425], [-2.862, 4.285, 19.419], [-3.444, 7.236, 19.417], [-6.393, 6.65, 19.417], [0.703, 1.916, 19.427], [0.109, 4.872, 19.428], [-0.48, 7.826, 19.428], [-4.041, 10.196, 19.42], [3.06, 5.456, 19.42]]}, "structure_relaxed_in_r2scan": {"lattice_angstrom": [[7.693, 7.693, 0.0], [-7.693, 7.693, 0.0], [-1.125, -3.875, 37.428]], "species": ["H", "H", "H", "H", "H", "H", "H", "H", "H", "H", "H", "H", "H", "H", "H", "H", "H", "H", "H", "H", "H", "H", "H", "H", "H", "H", "V", "V", "V", "V", "V", "V", "V", "V", "V", "V", "V", "V", "V", "H", "H", "H", "H", "H", "H", "H", "H", "H", "H", "H", "H", "H", "H", "H", "H", "H", "H", "H", "H", "H", "H", "H", "H", "H", "H", "V", "V", "V", "V", "V", "V", "V", "V", "V", "V", "V", "V", "V", "Si", "Si", "Si", "Si", "Si", "Si", "Si", "Si", "Si", "Si", "V", "Si", "Si", "Si", "Si", "Si", "Si", "Si", "Si", "Si", "Si", "Si", "Si", "Si", "Si", "Si", "Si", "Si", "Si", "Si", "Si", "Si", "Si", "Si", "Si", "Si", "Si", "Si", "Si", "Si", "Si", "Si", "Si", "Si", "Si", "Si", "Si", "Si", "Si", "Si", "Si", "Si", "Si", "Si", "Si", "Si", "Si", "Si", "Si", "Si", "Si", "Si", "Si", "Si", "Si", "Si", "Si", "Si", "Si", "Si", "Si", "Si", "Si", "Si", "Si", "Si", "Si", "Si", "Si", "Si", "Si", "Si", "Si", "Si", "Si", "Si", "Si", "Si", "Si", "Si", "Si", "Si", "Si", "Si", "Si", "Si", "Si", "Si", "Si", "Si", "Si", "Si", "Si", "Si", "Si", "Si", "Si", "Si", "Si", "Si", "Si", "Si", "Si", "Si", "Si", "Si", "Si", "Si", "Si", "Si", "Si", "Si", "Si", "Si", "Si", "Si", "Si", "Si", "V", "Si", "Si", "Si", "Si", "Si", "Si", "Si", "Si", "Si", "Si", "Si", "Si", "Si", "Si", "Si", "Si", "V", "V", "V", "V", "V", "V", "V", "V", "V", "V", "V", "V", "V", "H", "H", "H", "H", "H", "H", "H", "H", "H", "H", "H", "H", "H", "H", "H", "H", "H", "H", "H", "H", "H", "H", "H", "H", "H", "H", "V", "V", "V", "V", "V", "V", "V", "V", "V", "V", "V", "V", "V", "H", "H", "H", "H", "H", "H", "H", "H", "H", "H", "H", "H", "H", "H", "H", "H", "H", "H", "H", "H", "H", "H", "H", "H", "H", "H", "V", "V", "V", "V", "V", "V", "V", "V", "V", "V", "V", "V", "V", "H", "H", "H", "H", "H", "H", "H", "H", "H", "H", "H", "H", "H", "H", "H", "H", "H", "H", "H", "H", "H", "H", "H", "H", "H", "H", "V", "V", "V", "V", "V", "V", "V", "V", "V", "V", "V", "V", "V", "H", "H", "H", "H", "H", "H", "H", "H", "H", "H", "H", "H", "H", "H", "H", "H", "H", "H", "H", "H", "H", "H", "H", "H", "H", "H", "V", "V", "V", "V", "V", "V", "V", "V", "V", "V", "V", "V", "V"], "cartesian_positions_angstrom": [[0.926, 2.642, -17.011], [-0.889, 3.836, -16.988], [-6.189, 7.349, -17.009], [0.306, 5.611, -16.99], [-0.298, 0.837, -16.992], [0.318, 13.282, -17.003], [-0.287, 8.56, -16.981], [-2.652, 12.685, -16.967], [-0.877, 11.488, -16.986], [2.105, 12.068, -16.982], [3.851, 10.901, -16.96], [6.241, 6.78, -16.961], [-4.39, 6.181, -16.985], [5.624, 9.717, -16.955], [2.134, 4.396, -16.973], [-4.97, 9.151, -16.993], [-1.482, 6.793, -16.978], [0.903, 10.306, -16.975], [1.52, 7.367, -16.956], [-2.073, 9.734, -16.965], [-2.649, 5.024, -16.965], [4.449, 7.949, -16.922], [2.678, 9.103, -16.937], [-3.828, 10.905, -16.956], [3.29, 6.179, -16.936], [-3.233, 7.983, -16.968], [-6.465, 8.844, -16.01], [0.624, 4.118, -15.96], [-0.003, 7.104, -15.953], [-1.189, 12.971, -15.961], [-2.38, 3.521, -15.943], [1.837, 13.572, -15.966], [-0.604, 10.008, -15.947], [5.913, 8.24, -15.89], [2.4, 10.58, -15.92], [3.612, 4.686, -15.904], [-2.953, 6.523, -15.935], [-3.52, 9.436, -15.922], [3.005, 7.655, -15.861], [0.331, 13.309, -15.06], [-0.214, 0.78, -15.011], [-0.901, 3.925, -15.012], [0.273, 5.623, -15.002], [1.013, 2.608, -15.016], [-6.143, 7.366, -14.995], [0.888, 10.254, -14.981], [2.147, 4.31, -14.959], [2.197, 12.112, -14.977], [-0.948, 11.485, -14.949], [1.454, 7.381, -14.945], [-2.678, 5.041, -14.94], [5.521, 9.728, -14.916], [-5.012, 9.121, -14.943], [-1.508, 6.927, -14.92], [6.242, 6.725, -14.906], [3.386, 6.165, -14.879], [-0.342, 8.543, -14.877], [-2.611, 12.697, -14.847], [3.87, 10.86, -14.855], [2.688, 9.138, -14.839], [-4.412, 6.187, -14.887], [-3.783, 10.902, -14.855], [-2.061, 9.734, -14.834], [4.457, 7.947, -14.789], [-3.237, 7.988, -14.837], [-0.541, 2.341, -14.218], [0.62, 11.824, -14.177], [1.79, 5.837, -14.083], [-1.21, 5.445, -14.008], [0.107, 14.701, -14.007], [2.402, 2.833, -13.889], [1.144, 8.83, -13.891], [-4.784, 7.691, -13.879], [-4.083, 4.666, -13.844], [4.848, 6.464, -13.754], [4.13, 9.434, -13.73], [-2.314, 11.244, -13.793], [-1.763, 8.271, -13.741], [0.638, 4.102, -12.816], [2.69, 7.496, -12.63], [6.227, 8.34, -12.682], [2.013, 10.744, -12.625], [-1.938, 3.619, -12.576], [-0.787, 12.954, -12.503], [3.47, 4.716, -12.505], [-0.519, 10.086, -12.43], [0.148, 6.974, -12.414], [-3.179, 6.611, -12.395], [1.879, 13.476, -12.32], [1.046, 0.983, -12.394], [-3.565, 9.482, -12.336], [3.726, 11.534, -11.337], [4.533, 7.6, -11.259], [-0.375, 3.882, -10.815], [-0.088, 12.73, -10.203], [-3.758, 5.861, -10.199], [0.173, 1.744, -10.203], [0.004, 6.051, -10.161], [3.747, 4.84, -10.155], [-0.044, 10.32, -10.117], [-3.802, 10.107, -10.052], [3.933, 9.563, -10.104], [-2.01, 13.344, -8.95], [1.881, 13.49, -8.986], [1.906, 9.604, -8.907], [1.933, 5.7, -8.867], [-1.893, 9.704, -8.778], [-1.802, 1.859, -8.825], [-1.883, 5.896, -8.774], [-5.704, 9.607, -8.769], [1.984, 11.551, -7.553], [1.934, 7.668, -7.533], [5.732, 7.603, -7.535], [-1.866, 3.857, -7.517], [-5.79, 7.656, -7.503], [1.874, 3.837, -7.427], [-1.937, 7.776, -7.427], [-1.927, 11.569, -7.386], [-0.03, -0.024, -6.148], [-0.017, 3.848, -6.083], [3.881, 11.545, -6.15], [-3.875, 7.689, -6.111], [-3.871, 11.547, -6.092], [3.837, 7.692, -6.137], [0.019, 7.688, -6.129], [0.052, 11.556, -6.132], [0.0, 1.923, -4.76], [0.0, 5.77, -4.76], [-3.846, 5.77, -4.76], [-3.846, 9.616, -4.76], [3.846, 5.77, -4.76], [3.846, 9.616, -4.76], [0.0, 9.616, -4.76], [0.0, 13.462, -4.76], [-5.77, 5.77, -3.4], [1.923, 1.923, -3.4], [-1.923, 1.923, -3.4], [-1.923, 5.77, -3.4], [-1.923, 9.616, -3.4], [5.77, 5.77, -3.4], [1.923, 5.77, -3.4], [1.923, 9.616, -3.4], [-5.77, 7.693, -2.04], [1.923, 3.846, -2.04], [-1.923, 3.846, -2.04], [-1.923, 7.693, -2.04], [-1.923, 11.539, -2.04], [5.77, 7.693, -2.04], [1.923, 7.693, -2.04], [1.923, 11.539, -2.04], [3.846, 11.539, -0.68], [-3.846, 7.693, -0.68], [0.0, 0.0, -0.68], [0.0, 3.846, -0.68], [0.0, 7.693, -0.68], [0.0, 11.539, -0.68], [3.846, 3.846, -0.68], [3.846, 7.693, -0.68], [-3.846, 5.77, 0.68], [-3.846, 9.616, 0.68], [0.0, 1.923, 0.68], [0.0, 5.77, 0.68], [0.0, 9.616, 0.68], [0.0, 13.462, 0.68], [3.846, 5.77, 0.68], [3.846, 9.616, 0.68], [-1.923, 1.923, 2.04], [-1.923, 5.77, 2.04], [1.923, 13.462, 2.04], [-5.77, 9.616, 2.04], [1.923, 5.77, 2.04], [1.923, 9.616, 2.04], [-1.923, 9.616, 2.04], [5.77, 5.77, 2.04], [-1.923, 3.846, 3.4], [-1.923, 7.693, 3.4], [-5.77, 7.693, 3.4], [1.923, 3.846, 3.4], [1.923, 7.693, 3.4], [1.923, 11.539, 3.4], [-1.923, 11.539, 3.4], [5.77, 7.693, 3.4], [0.0, 0.0, 4.76], [0.0, 3.846, 4.76], [-3.846, 3.846, 4.76], [-3.846, 7.693, 4.76], [3.846, 3.846, 4.76], [3.846, 7.693, 4.76], [0.0, 7.693, 4.76], [0.0, 11.539, 4.76], [0.066, 1.95, 6.19], [-0.031, 5.726, 6.168], [-3.855, 5.789, 6.105], [-3.876, 9.622, 6.15], [3.738, 5.749, 6.149], [3.883, 9.646, 6.136], [0.046, 9.585, 6.092], [0.088, 13.471, 6.056], [-1.908, 9.523, 7.393], [5.79, 5.673, 7.255], [-1.985, 5.545, 7.475], [-5.713, 5.851, 7.528], [1.94, 9.565, 7.488], [-1.884, 2.235, 7.512], [1.828, 5.682, 7.66], [-5.7, 9.64, 7.686], [3.686, 11.635, 8.28], [5.671, 7.703, 8.258], [1.211, 11.514, 8.578], [-1.269, 11.475, 8.525], [1.952, 3.845, 9.321], [-5.27, 8.427, 9.683], [-1.787, 6.194, 9.684], [-4.676, 5.815, 9.782], [1.404, 6.711, 9.752], [-2.101, 8.975, 9.669], [0.984, 9.295, 9.686], [-1.465, 3.009, 9.764], [3.735, 9.973, 9.955], [-0.658, 0.226, 10.086], [4.277, 7.441, 10.075], [-3.083, 12.154, 9.982], [0.046, 12.892, 10.127], [1.898, 11.476, 10.99], [-2.934, 4.432, 11.113], [-1.202, 10.942, 11.037], [0.057, 4.858, 10.995], [-4.089, 10.21, 11.141], [-0.442, 7.878, 11.146], [-3.428, 7.42, 11.154], [5.407, 9.145, 11.622], [2.988, 5.582, 11.308], [0.662, 2.093, 11.016], [5.942, 6.155, 11.533], [-6.405, 6.852, 11.35], [2.483, 8.448, 11.402], [0.376, 11.155, 12.065], [3.303, 11.815, 12.139], [-2.601, 10.55, 12.154], [-1.408, 4.698, 12.113], [-0.81, 9.422, 12.095], [-3.156, 5.916, 12.157], [-2.61, 3.074, 12.278], [-1.939, 7.646, 12.154], [3.279, 4.005, 12.177], [0.378, 3.501, 12.121], [-3.741, 8.831, 12.193], [-1.434, 12.247, 12.263], [-0.217, 6.356, 12.109], [1.609, 12.938, 12.159], [2.131, 10.052, 12.196], [1.458, 5.196, 12.163], [-0.667, 1.786, 12.275], [-5.574, 10.016, 12.131], [0.929, 8.187, 12.246], [3.877, 8.808, 12.428], [4.408, 5.848, 12.37], [-4.862, 7.114, 12.206], [-6.725, 8.381, 12.224], [-0.185, 14.204, 12.33], [5.694, 7.628, 12.478], [2.736, 6.987, 12.359], [0.104, 12.653, 13.148], [0.642, 9.712, 13.179], [-2.925, 12.022, 13.235], [-2.276, 9.098, 13.206], [-1.687, 6.174, 13.185], [-1.081, 3.256, 13.224], [3.611, 10.36, 13.251], [-4.633, 5.607, 13.18], [1.843, 3.765, 13.206], [1.216, 6.702, 13.22], [-5.226, 8.552, 13.209], [4.19, 7.328, 13.386], [7.224, 7.962, 13.321], [-1.394, 12.351, 14.248], [-0.807, 9.398, 14.23], [-2.579, 10.556, 14.244], [0.372, 11.183, 14.207], [-1.989, 7.629, 14.239], [2.112, 9.998, 14.247], [1.575, 12.969, 14.218], [-1.417, 4.717, 14.241], [-2.573, 2.941, 14.28], [-3.16, 5.888, 14.232], [3.326, 11.841, 14.241], [3.293, 4.065, 14.268], [0.389, 3.49, 14.253], [0.951, 8.227, 14.248], [4.507, 5.795, 14.328], [-0.207, 14.106, 14.287], [-0.244, 6.44, 14.248], [-3.744, 8.817, 14.248], [-4.928, 7.065, 14.251], [-0.794, 1.781, 14.298], [3.901, 8.874, 14.338], [1.548, 5.233, 14.255], [2.15, 2.314, 14.253], [2.662, 7.019, 14.322], [5.725, 7.636, 14.364], [-6.668, 8.259, 14.288], [0.067, 4.963, 15.283], [-0.517, 7.925, 15.281], [-3.459, 7.348, 15.285], [-4.061, 10.29, 15.288], [3.016, 5.539, 15.324], [2.414, 8.528, 15.319], [1.849, 11.484, 15.267], [-1.096, 10.875, 15.274], [6.002, 6.129, 15.335], [5.408, 9.142, 15.324], [-2.886, 4.406, 15.29], [-6.419, 6.743, 15.29], [0.681, 2.028, 15.314], [2.142, 10.018, 16.323], [1.559, 12.953, 16.31], [-1.397, 12.337, 16.329], [5.698, 7.633, 16.35], [-2.591, 2.93, 16.333], [-3.176, 5.873, 16.322], [-3.764, 8.817, 16.328], [-6.72, 8.223, 16.334], [0.374, 3.5, 16.336], [-0.223, 6.445, 16.319], [-0.809, 9.403, 16.314], [3.337, 4.063, 16.34], [2.731, 7.037, 16.349], [-1.404, 4.678, 16.324], [-1.986, 7.634, 16.322], [-4.943, 7.05, 16.318], [2.161, 2.308, 16.335], [1.534, 5.256, 16.338], [0.944, 8.213, 16.33], [0.378, 11.177, 16.307], [-2.575, 10.586, 16.32], [4.507, 5.846, 16.354], [3.916, 8.817, 16.345], [3.324, 11.78, 16.315], [-0.204, 14.14, 16.335], [-0.797, 1.723, 16.344], [1.252, 6.742, 17.366], [0.668, 9.7, 17.347], [-2.282, 9.111, 17.355], [-2.875, 12.063, 17.367], [4.222, 7.334, 17.373], [3.624, 10.3, 17.354], [-4.658, 5.566, 17.345], [0.081, 12.656, 17.348], [7.178, 7.927, 17.366], [-1.106, 3.198, 17.362], [-1.697, 6.157, 17.356], [-5.246, 8.521, 17.364], [1.855, 3.782, 17.371], [3.335, 11.783, 18.379], [-4.946, 7.04, 18.38], [-0.22, 14.135, 18.386], [-0.805, 1.719, 18.393], [-1.404, 4.678, 18.387], [-2.0, 7.631, 18.389], [-2.593, 10.583, 18.388], [2.161, 2.305, 18.403], [1.557, 5.26, 18.4], [0.969, 8.221, 18.391], [0.383, 11.178, 18.374], [4.505, 5.846, 18.405], [3.92, 8.821, 18.387], [-0.224, 6.438, 18.39], [-0.805, 9.396, 18.379], [-3.766, 8.822, 18.395], [3.336, 4.077, 18.404], [2.737, 7.022, 18.399], [2.15, 9.99, 18.386], [1.562, 12.955, 18.374], [-1.4, 12.372, 18.386], [5.699, 7.638, 18.396], [-2.591, 2.912, 18.385], [-3.181, 5.864, 18.384], [-6.724, 8.227, 18.388], [0.376, 3.482, 18.396], [2.458, 8.506, 19.424], [1.87, 11.482, 19.413], [-1.11, 10.883, 19.394], [5.982, 6.157, 19.426], [5.39, 9.128, 19.409], [-2.889, 4.391, 19.418], [-3.487, 7.333, 19.424], [-6.414, 6.744, 19.4], [0.686, 2.006, 19.428], [0.079, 4.962, 19.422], [-0.516, 7.915, 19.418], [-4.061, 10.299, 19.441], [3.028, 5.545, 19.442]]}}, {"contact_face": "(100)", "contact_strains_percent": [2.7, 2.7], "area_angstrom2": 74.0, "formula": "H96Si82V57", "electron_barrier_eV": 0.39, "hole_barrier_eV": 0.73, "interface_energy_J_per_m2": 1.19, "rough_electron_barriers_at_the_semiconductors_upper_and_lower_faces_from_the_field_in_its_middle_eV": [0.16, 0.62], "depth_of_the_deepest_atom_whose_bonding_differs_from_the_bulks_angstrom": 6.8, "k_mesh": [4, 4, 1], "largest_force_eV_per_angstrom": 0.098, "relaxation_settled": true, "thickest_mixed_layer_angstrom": 2.1, "contact_atoms": 153, "contact_atoms_over_3.6_angstrom_from_the_semiconductors": 89, "structure_from_the_learned_potential": {"lattice_angstrom": [[3.846, 7.693, 0.0], [-7.693, 3.846, 0.0], [2.462, -1.237, 35.362]], "species": ["H", "H", "H", "H", "H", "H", "H", "H", "H", "H", "H", "H", "H", "H", "H", "H", "V", "V", "V", "V", "V", "V", "V", "V", "H", "H", "H", "H", "H", "H", "H", "H", "H", "H", "H", "H", "H", "H", "H", "H", "V", "V", "V", "V", "V", "V", "V", "V", "Si", "Si", "Si", "Si", "Si", "Si", "Si", "Si", "Si", "Si", "Si", "Si", "Si", "Si", "Si", "Si", "Si", "Si", "Si", "Si", "Si", "Si", "Si", "Si", "Si", "Si", "Si", "Si", "Si", "Si", "Si", "Si", "Si", "Si", "Si", "Si", "Si", "Si", "Si", "Si", "Si", "Si", "Si", "Si", "Si", "Si", "Si", "Si", "Si", "Si", "Si", "Si", "Si", "Si", "Si", "Si", "Si", "Si", "Si", "Si", "Si", "Si", "Si", "Si", "Si", "Si", "Si", "Si", "Si", "Si", "Si", "V", "Si", "Si", "Si", "Si", "Si", "Si", "Si", "Si", "Si", "Si", "Si", "V", "V", "V", "V", "V", "V", "V", "V", "H", "H", "H", "H", "H", "H", "H", "H", "H", "H", "H", "H", "H", "H", "H", "H", "V", "V", "V", "V", "V", "V", "V", "V", "H", "H", "H", "H", "H", "H", "H", "H", "H", "H", "H", "H", "H", "H", "H", "H", "V", "V", "V", "V", "V", "V", "V", "V", "H", "H", "H", "H", "H", "H", "H", "H", "H", "H", "H", "H", "H", "H", "H", "H", "V", "V", "V", "V", "V", "V", "V", "V", "H", "H", "H", "H", "H", "H", "H", "H", "H", "H", "H", "H", "H", "H", "H", "H", "V", "V", "V", "V", "V", "V", "V", "V"], "cartesian_positions_angstrom": [[2.383, 5.74, -15.409], [-3.367, 8.63, -15.399], [0.44, 6.705, -15.407], [-0.479, 9.6, -15.406], [1.418, 8.643, -15.405], [-1.464, 7.67, -15.407], [-2.449, 5.74, -15.391], [-4.346, 6.7, -15.39], [3.373, 7.686, -15.387], [-2.41, 10.572, -15.384], [-0.511, 4.772, -15.38], [1.401, 3.813, -15.376], [-5.299, 4.792, -15.377], [-3.391, 3.831, -15.375], [-1.464, 2.861, -15.373], [0.462, 1.906, -15.36], [1.884, 7.214, -14.401], [-1.013, 6.238, -14.382], [-4.83, 8.116, -14.366], [-1.891, 9.109, -14.379], [-2.908, 2.355, -14.359], [-3.894, 5.294, -14.34], [-6.713, 4.346, -14.315], [-0.023, 3.319, -14.301], [2.353, 5.747, -13.48], [-3.32, 8.54, -13.426], [-3.433, 3.813, -13.398], [3.309, 7.715, -13.41], [-2.279, 10.57, -13.394], [0.415, 6.766, -13.389], [-0.615, 4.793, -13.392], [1.462, 3.762, -13.326], [-2.464, 5.791, -13.323], [-1.451, 7.671, -13.316], [-1.503, 2.821, -13.315], [1.4, 8.608, -13.31], [-0.481, 9.563, -13.286], [-4.353, 6.706, -13.262], [-5.275, 4.84, -13.241], [0.497, 1.913, -13.247], [-3.835, 10.042, -12.604], [0.91, 5.285, -12.481], [-2.067, 4.288, -12.339], [-4.746, 3.363, -12.233], [-0.987, 1.375, -12.25], [-2.891, 7.232, -12.234], [-0.028, 8.095, -12.194], [-5.736, 6.269, -12.089], [-6.791, 4.025, -11.182], [-0.132, 3.609, -11.176], [-4.838, 8.408, -11.076], [2.029, 6.916, -11.03], [-0.978, 6.115, -10.935], [-1.99, 9.22, -10.933], [-2.928, 2.314, -10.892], [-3.704, 5.42, -10.618], [-0.022, 1.822, -9.786], [-5.556, 5.768, -8.936], [-2.032, 5.766, -8.874], [2.699, 5.79, -8.833], [-2.072, 1.956, -8.699], [-2.558, 9.598, -8.692], [-5.685, 7.71, -7.552], [-5.745, 3.858, -7.528], [1.92, 7.65, -7.479], [-2.004, 7.664, -7.478], [-1.908, 3.897, -7.445], [-0.031, 7.667, -6.151], [-3.848, 3.847, -6.122], [-3.861, 7.675, -6.079], [-7.674, 3.882, -6.125], [0.058, 3.857, -6.157], [0.0, 9.616, -4.76], [-3.846, 5.77, -4.76], [-3.846, 9.616, -4.76], [0.0, 1.923, -4.76], [0.0, 5.77, -4.76], [1.923, 5.77, -3.4], [-1.923, 1.923, -3.4], [-1.923, 5.77, -3.4], [-1.923, 9.616, -3.4], [-5.77, 5.77, -3.4], [1.923, 7.693, -2.04], [-1.923, 3.846, -2.04], [-1.923, 7.693, -2.04], [-5.77, 3.846, -2.04], [-5.77, 7.693, -2.04], [-3.846, 7.693, -0.68], [-7.693, 3.846, -0.68], [0.0, 3.846, -0.68], [0.0, 7.693, -0.68], [-3.846, 3.846, -0.68], [-3.846, 9.616, 0.68], [0.0, 1.923, 0.68], [0.0, 5.77, 0.68], [0.0, 9.616, 0.68], [-3.846, 5.77, 0.68], [-1.923, 5.77, 2.04], [-1.923, 9.616, 2.04], [-5.77, 5.77, 2.04], [1.923, 5.77, 2.04], [-1.923, 1.923, 2.04], [-1.923, 7.693, 3.4], [-5.77, 3.846, 3.4], [-5.77, 7.693, 3.4], [1.923, 7.693, 3.4], [-1.923, 3.846, 3.4], [0.0, 3.846, 4.76], [0.0, 7.693, 4.76], [-3.846, 3.846, 4.76], [-3.846, 7.693, 4.76], [-3.846, 11.539, 4.76], [-5.757, 5.384, 7.277], [0.001, 5.816, 6.126], [0.095, 9.604, 6.127], [-3.82, 5.721, 6.065], [-3.992, 9.599, 6.112], [-0.094, 1.937, 6.177], [-1.925, 5.638, 7.419], [-3.831, 11.333, 7.636], [1.695, 6.329, 7.688], [-2.062, 1.395, 7.775], [-1.571, 10.539, 7.471], [-5.328, 6.022, 9.452], [-2.241, 6.849, 9.378], [-1.523, 4.227, 9.289], [-4.339, 3.16, 9.484], [0.37, 7.761, 9.398], [1.502, 4.758, 9.393], [-3.15, 9.741, 9.357], [-0.328, 1.237, 9.527], [-6.242, 4.038, 10.802], [2.471, 6.836, 10.527], [-1.39, 8.805, 10.758], [-0.425, 5.9, 10.848], [-2.395, 2.11, 10.446], [-3.381, 5.045, 10.808], [-4.22, 7.848, 10.699], [0.47, 3.113, 10.789], [-7.715, 3.5, 11.732], [-5.738, 2.57, 11.793], [-1.892, 0.633, 11.613], [-3.758, 1.638, 11.716], [-4.81, 4.526, 11.827], [-0.926, 7.364, 11.814], [1.084, 6.417, 11.735], [-4.758, 9.312, 11.714], [-6.7, 5.506, 11.804], [-2.828, 8.339, 11.802], [-2.852, 3.532, 11.723], [0.03, 4.494, 11.866], [-1.029, 2.591, 11.717], [-5.705, 7.399, 11.776], [-1.908, 5.469, 11.828], [-3.815, 6.469, 11.835], [-3.345, 9.796, 12.786], [-0.494, 1.13, 12.725], [0.565, 7.88, 12.734], [-4.279, 3.051, 12.774], [1.515, 4.991, 12.802], [-5.27, 5.971, 12.826], [-2.361, 6.918, 12.845], [-1.438, 4.0, 12.806], [-5.735, 2.583, 13.811], [-7.665, 3.556, 13.793], [-1.886, 0.658, 13.796], [-3.802, 1.608, 13.794], [1.006, 6.436, 13.802], [-4.76, 9.319, 13.826], [-2.846, 8.368, 13.832], [-6.733, 5.46, 13.808], [-0.929, 2.564, 13.804], [-0.89, 7.403, 13.817], [-2.867, 3.536, 13.825], [-4.777, 4.502, 13.818], [-5.738, 7.401, 13.842], [-3.815, 6.434, 13.845], [0.036, 4.505, 13.822], [-1.883, 5.46, 13.839], [-1.398, 8.839, 14.832], [-0.436, 5.951, 14.83], [2.441, 6.918, 14.831], [-4.291, 7.878, 14.858], [-3.336, 4.985, 14.849], [-2.372, 2.096, 14.833], [0.504, 3.062, 14.834], [-6.223, 4.026, 14.822], [0.035, 4.506, 15.867], [-6.698, 5.466, 15.864], [-3.81, 6.43, 15.877], [-2.847, 3.539, 15.868], [-1.884, 0.661, 15.864], [-4.771, 9.324, 15.871], [-5.732, 2.587, 15.863], [-0.921, 7.393, 15.865], [-3.808, 1.625, 15.867], [1.002, 6.433, 15.866], [-7.658, 3.546, 15.864], [-2.841, 8.359, 15.873], [-1.885, 5.47, 15.87], [-0.933, 2.582, 15.868], [-5.742, 7.39, 15.873], [-4.782, 4.504, 15.87], [-2.366, 6.915, 16.897], [-1.407, 4.029, 16.896], [1.476, 4.987, 16.895], [-5.258, 5.952, 16.897], [-4.293, 3.067, 16.896], [0.517, 7.876, 16.893], [-0.444, 1.144, 16.895], [-3.325, 9.798, 16.897], [-0.923, 2.586, 17.924], [-7.648, 3.551, 17.918], [-4.77, 4.51, 17.924], [-3.804, 1.628, 17.924], [0.996, 6.431, 17.913], [-5.739, 7.39, 17.927], [-2.845, 8.356, 17.926], [-1.89, 5.468, 17.922], [-0.924, 7.399, 17.923], [0.034, 4.503, 17.925], [-4.77, 9.31, 17.918], [-3.812, 6.43, 17.925], [-2.85, 3.55, 17.926], [-1.887, 0.67, 17.919], [-6.697, 5.47, 17.928], [-5.73, 2.588, 17.927], [-3.337, 4.993, 18.954], [-2.365, 2.113, 18.957], [0.515, 3.062, 18.967], [-6.205, 4.033, 18.959], [-1.398, 8.842, 18.965], [-0.448, 5.954, 18.944], [2.44, 6.912, 18.93], [-4.295, 7.868, 18.958]]}, "structure_relaxed_in_r2scan": {"lattice_angstrom": [[3.846, 7.693, 0.0], [-7.693, 3.846, 0.0], [2.475, -1.203, 35.343]], "species": ["H", "H", "H", "H", "H", "H", "H", "H", "H", "H", "H", "H", "H", "H", "H", "H", "V", "V", "V", "V", "V", "V", "V", "V", "H", "H", "H", "H", "H", "H", "H", "H", "H", "H", "H", "H", "H", "H", "H", "H", "V", "V", "V", "V", "V", "V", "V", "V", "Si", "Si", "Si", "Si", "Si", "Si", "Si", "Si", "Si", "Si", "Si", "Si", "Si", "Si", "Si", "Si", "Si", "Si", "Si", "Si", "Si", "Si", "Si", "Si", "Si", "Si", "Si", "Si", "Si", "Si", "Si", "Si", "Si", "Si", "Si", "Si", "Si", "Si", "Si", "Si", "Si", "Si", "Si", "Si", "Si", "Si", "Si", "Si", "Si", "Si", "Si", "Si", "Si", "Si", "Si", "Si", "Si", "Si", "Si", "Si", "Si", "Si", "Si", "Si", "Si", "Si", "Si", "Si", "Si", "Si", "Si", "V", "Si", "Si", "Si", "Si", "Si", "Si", "Si", "Si", "Si", "Si", "Si", "V", "V", "V", "V", "V", "V", "V", "V", "H", "H", "H", "H", "H", "H", "H", "H", "H", "H", "H", "H", "H", "H", "H", "H", "V", "V", "V", "V", "V", "V", "V", "V", "H", "H", "H", "H", "H", "H", "H", "H", "H", "H", "H", "H", "H", "H", "H", "H", "V", "V", "V", "V", "V", "V", "V", "V", "H", "H", "H", "H", "H", "H", "H", "H", "H", "H", "H", "H", "H", "H", "H", "H", "V", "V", "V", "V", "V", "V", "V", "V", "H", "H", "H", "H", "H", "H", "H", "H", "H", "H", "H", "H", "H", "H", "H", "H", "V", "V", "V", "V", "V", "V", "V", "V"], "cartesian_positions_angstrom": [[2.387, 5.702, -15.39], [-3.363, 8.586, -15.386], [0.448, 6.674, -15.383], [-0.468, 9.569, -15.388], [1.427, 8.608, -15.373], [-1.449, 7.632, -15.389], [-2.436, 5.699, -15.372], [-4.325, 6.657, -15.356], [3.38, 7.657, -15.35], [-2.397, 10.546, -15.373], [-0.513, 4.723, -15.347], [1.388, 3.767, -15.325], [-5.286, 4.75, -15.337], [-3.378, 3.79, -15.365], [-1.454, 2.831, -15.329], [0.46, 1.879, -15.3], [1.89, 7.176, -14.36], [-1.01, 6.202, -14.371], [-4.815, 8.075, -14.338], [-1.884, 9.068, -14.389], [-2.9, 2.323, -14.35], [-3.86, 5.248, -14.317], [-6.702, 4.308, -14.27], [-0.051, 3.281, -14.217], [2.358, 5.7, -13.476], [-3.297, 8.5, -13.423], [-3.411, 3.777, -13.382], [3.299, 7.708, -13.375], [-2.271, 10.523, -13.407], [0.42, 6.748, -13.368], [-0.65, 4.77, -13.359], [1.478, 3.718, -13.318], [-2.45, 5.77, -13.308], [-1.418, 7.653, -13.311], [-1.526, 2.77, -13.259], [1.404, 8.578, -13.274], [-0.464, 9.519, -13.289], [-4.31, 6.675, -13.245], [-5.251, 4.819, -13.246], [0.484, 1.866, -13.198], [-3.828, 10.01, -12.667], [0.911, 5.249, -12.544], [-2.108, 4.282, -12.329], [-4.742, 3.338, -12.32], [-1.003, 1.327, -12.197], [-2.836, 7.211, -12.263], [-0.014, 8.072, -12.212], [-5.714, 6.227, -12.156], [-6.764, 4.014, -11.225], [-0.12, 3.591, -11.185], [-4.78, 8.346, -11.052], [2.06, 6.829, -11.005], [-0.923, 6.082, -10.913], [-1.983, 9.27, -10.927], [-2.981, 2.287, -10.868], [-3.689, 5.484, -10.626], [-0.035, 1.8, -9.783], [-5.549, 5.749, -8.941], [-2.03, 5.782, -8.876], [2.683, 5.77, -8.844], [-2.085, 1.947, -8.699], [-2.574, 9.604, -8.686], [-5.695, 7.697, -7.56], [-5.743, 3.854, -7.516], [1.912, 7.643, -7.47], [-1.997, 7.677, -7.463], [-1.912, 3.898, -7.443], [-0.028, 7.671, -6.138], [-3.847, 3.846, -6.112], [-3.87, 7.673, -6.082], [-7.678, 3.889, -6.124], [0.056, 3.854, -6.154], [0.0, 9.616, -4.76], [-3.846, 5.77, -4.76], [-3.846, 9.616, -4.76], [0.0, 1.923, -4.76], [0.0, 5.77, -4.76], [1.923, 5.77, -3.4], [-1.923, 1.923, -3.4], [-1.923, 5.77, -3.4], [-1.923, 9.616, -3.4], [-5.77, 5.77, -3.4], [1.923, 7.693, -2.04], [-1.923, 3.846, -2.04], [-1.923, 7.693, -2.04], [-5.77, 3.846, -2.04], [-5.77, 7.693, -2.04], [-3.846, 7.693, -0.68], [-7.693, 3.846, -0.68], [0.0, 3.846, -0.68], [0.0, 7.693, -0.68], [-3.846, 3.846, -0.68], [-3.846, 9.616, 0.68], [0.0, 1.923, 0.68], [0.0, 5.77, 0.68], [0.0, 9.616, 0.68], [-3.846, 5.77, 0.68], [-1.923, 5.77, 2.04], [-1.923, 9.616, 2.04], [-5.77, 5.77, 2.04], [1.923, 5.77, 2.04], [-1.923, 1.923, 2.04], [-1.923, 7.693, 3.4], [-5.77, 3.846, 3.4], [-5.77, 7.693, 3.4], [1.923, 7.693, 3.4], [-1.923, 3.846, 3.4], [0.0, 3.846, 4.76], [0.0, 7.693, 4.76], [-3.846, 3.846, 4.76], [-3.846, 7.693, 4.76], [-3.846, 11.539, 4.76], [-5.74, 5.333, 7.356], [-0.026, 5.807, 6.144], [0.061, 9.616, 6.174], [-3.839, 5.724, 6.08], [-3.917, 9.593, 6.103], [-0.043, 1.957, 6.158], [-1.947, 5.618, 7.466], [-3.932, 11.424, 7.427], [1.645, 6.378, 7.734], [-2.107, 1.384, 7.842], [-1.637, 10.581, 7.504], [-5.33, 6.05, 9.523], [-2.18, 6.866, 9.413], [-1.53, 4.199, 9.338], [-4.404, 3.168, 9.574], [0.359, 7.755, 9.421], [1.619, 4.658, 9.358], [-3.082, 10.081, 9.484], [-0.155, 1.052, 9.559], [-6.158, 4.071, 11.224], [2.459, 6.811, 10.602], [-1.382, 8.809, 10.825], [-0.39, 5.862, 10.912], [-2.333, 2.062, 10.435], [-3.354, 5.072, 10.873], [-4.13, 7.884, 10.751], [0.465, 3.089, 10.845], [-7.752, 3.48, 11.824], [-5.677, 2.495, 11.909], [-1.882, 0.623, 11.632], [-3.709, 1.614, 11.714], [-4.65, 4.573, 11.958], [-0.886, 7.347, 11.815], [1.101, 6.398, 11.769], [-4.727, 9.303, 11.753], [-6.71, 5.6, 11.927], [-2.788, 8.35, 11.846], [-2.808, 3.523, 11.722], [0.06, 4.472, 11.872], [-1.037, 2.571, 11.721], [-5.668, 7.412, 11.795], [-1.877, 5.47, 11.847], [-3.772, 6.502, 11.867], [-3.318, 9.782, 12.842], [-0.478, 1.14, 12.766], [0.566, 7.848, 12.763], [-4.225, 3.042, 12.81], [1.52, 4.977, 12.825], [-5.223, 5.993, 12.886], [-2.309, 6.905, 12.868], [-1.405, 4.034, 12.82], [-5.692, 2.566, 13.864], [-7.658, 3.556, 13.84], [-1.882, 0.643, 13.806], [-3.774, 1.582, 13.812], [1.022, 6.426, 13.828], [-4.756, 9.314, 13.846], [-2.809, 8.352, 13.866], [-6.715, 5.475, 13.865], [-0.907, 2.586, 13.819], [-0.857, 7.394, 13.852], [-2.82, 3.551, 13.843], [-4.727, 4.498, 13.879], [-5.723, 7.42, 13.876], [-3.758, 6.436, 13.879], [0.059, 4.507, 13.856], [-1.852, 5.459, 13.875], [-1.368, 8.824, 14.888], [-0.408, 5.952, 14.882], [2.454, 6.91, 14.866], [-4.261, 7.876, 14.887], [-3.299, 4.988, 14.9], [-2.347, 2.096, 14.853], [0.531, 3.071, 14.893], [-6.191, 4.024, 14.859], [0.058, 4.51, 15.903], [-6.671, 5.465, 15.894], [-3.783, 6.433, 15.912], [-2.823, 3.531, 15.895], [-1.862, 0.662, 15.88], [-4.75, 9.322, 15.896], [-5.707, 2.584, 15.893], [-0.897, 7.388, 15.903], [-3.777, 1.628, 15.887], [1.028, 6.432, 15.895], [-7.636, 3.545, 15.886], [-2.816, 8.353, 15.904], [-1.855, 5.472, 15.908], [-0.914, 2.579, 15.888], [-5.71, 7.39, 15.903], [-4.754, 4.502, 15.901], [-2.341, 6.914, 16.927], [-1.386, 4.022, 16.914], [1.505, 4.984, 16.916], [-5.23, 5.948, 16.921], [-4.27, 3.063, 16.916], [0.545, 7.881, 16.908], [-0.418, 1.14, 16.909], [-3.3, 9.796, 16.913], [-0.898, 2.583, 17.925], [-7.619, 3.552, 17.929], [-4.745, 4.508, 17.948], [-3.783, 1.628, 17.93], [1.02, 6.433, 17.92], [-5.715, 7.385, 17.935], [-2.829, 8.355, 17.94], [-1.873, 5.46, 17.94], [-0.896, 7.399, 17.931], [0.059, 4.499, 17.928], [-4.744, 9.308, 17.928], [-3.788, 6.423, 17.947], [-2.829, 3.556, 17.939], [-1.86, 0.668, 17.92], [-6.671, 5.465, 17.936], [-5.71, 2.593, 17.941], [-3.313, 4.987, 18.98], [-2.336, 2.112, 18.939], [0.54, 3.055, 18.951], [-6.184, 4.039, 18.967], [-1.375, 8.841, 18.954], [-0.418, 5.947, 18.939], [2.464, 6.914, 18.935], [-4.283, 7.86, 18.955]]}}, {"contact_face": "(100)", "contact_strains_percent": [-3.2, -3.2], "area_angstrom2": 74.0, "formula": "H108Si79V66", "electron_barrier_eV": 0.36, "hole_barrier_eV": 0.76, "interface_energy_J_per_m2": 1.39, "depth_of_the_deepest_atom_whose_bonding_differs_from_the_bulks_angstrom": 5.6, "k_mesh": [4, 4, 1], "largest_force_eV_per_angstrom": 0.096, "relaxation_settled": true, "thickest_mixed_layer_angstrom": 1.8, "contact_atoms": 174, "contact_atoms_over_3.6_angstrom_from_the_semiconductors": 113, "structure_from_the_learned_potential": {"lattice_angstrom": [[3.846, 7.693, 0.0], [-7.693, 3.846, 0.0], [1.804, 1.372, 35.172]], "species": ["H", "H", "H", "H", "H", "H", "H", "H", "H", "H", "H", "H", "H", "H", "H", "H", "H", "H", "V", "V", "V", "V", "V", "V", "V", "V", "V", "H", "H", "H", "H", "H", "H", "H", "H", "H", "H", "H", "H", "H", "H", "H", "H", "H", "H", "V", "V", "V", "V", "V", "V", "V", "V", "V", "Si", "Si", "Si", "Si", "Si", "Si", "Si", "Si", "Si", "Si", "V", "Si", "Si", "Si", "Si", "Si", "Si", "Si", "Si", "Si", "Si", "Si", "Si", "Si", "Si", "Si", "Si", "Si", "Si", "Si", "Si", "Si", "Si", "Si", "Si", "Si", "Si", "Si", "Si", "Si", "Si", "Si", "Si", "Si", "Si", "Si", "Si", "Si", "Si", "Si", "Si", "Si", "Si", "Si", "Si", "Si", "Si", "Si", "Si", "Si", "Si", "Si", "Si", "Si", "Si", "Si", "Si", "Si", "Si", "Si", "Si", "Si", "V", "Si", "V", "Si", "Si", "Si", "Si", "Si", "Si", "Si", "V", "V", "V", "V", "V", "V", "V", "V", "V", "H", "H", "H", "H", "H", "H", "H", "H", "H", "H", "H", "H", "H", "H", "H", "H", "H", "H", "V", "V", "V", "V", "V", "V", "V", "V", "V", "H", "H", "H", "H", "H", "H", "H", "H", "H", "H", "H", "H", "H", "H", "H", "H", "H", "H", "V", "V", "V", "V", "V", "V", "V", "V", "V", "H", "H", "H", "H", "H", "H", "H", "H", "H", "H", "H", "H", "H", "H", "H", "H", "H", "H", "V", "V", "V", "V", "V", "V", "V", "V", "V", "H", "H", "H", "H", "H", "H", "H", "H", "H", "H", "H", "H", "H", "H", "H", "H", "H", "H", "V", "V", "V", "V", "V", "V", "V", "V", "V"], "cartesian_positions_angstrom": [[-2.576, 1.535, -14.374], [-5.177, 2.835, -14.378], [-0.043, 0.267, -14.366], [-1.963, 6.025, -14.372], [-3.224, 3.504, -14.371], [-0.688, 8.574, -14.368], [-0.659, 2.213, -14.328], [1.882, 7.294, -14.33], [0.611, 4.75, -14.32], [-5.797, 4.781, -14.341], [-0.014, 6.655, -14.33], [-1.287, 4.102, -14.326], [-3.257, 9.856, -14.339], [1.241, 2.835, -14.326], [2.533, 5.388, -14.325], [-2.623, 7.959, -14.336], [-4.523, 7.323, -14.333], [-3.894, 5.405, -14.33], [-3.869, 2.198, -13.358], [-1.306, 0.908, -13.284], [-6.462, 3.477, -13.312], [-2.576, 4.776, -13.276], [-1.339, 7.28, -13.292], [1.272, 5.99, -13.208], [0.009, 3.49, -13.192], [-5.177, 6.09, -13.225], [-3.918, 8.582, -13.206], [-0.658, 8.584, -12.338], [-2.614, 1.545, -12.281], [-3.259, 3.48, -12.29], [-5.15, 2.852, -12.318], [-0.027, 0.264, -12.227], [1.908, 7.314, -12.198], [-0.648, 2.166, -12.184], [-5.84, 4.76, -12.244], [-3.257, 9.907, -12.212], [-0.063, 6.626, -12.21], [-3.866, 5.43, -12.217], [-1.289, 4.175, -12.167], [-2.62, 7.886, -12.191], [-1.95, 6.028, -12.159], [0.675, 4.734, -12.024], [2.524, 5.375, -12.058], [1.269, 2.856, -12.059], [-4.568, 7.333, -12.054], [0.554, 7.956, -11.193], [-1.996, 2.84, -11.195], [-1.892, 9.238, -11.243], [-4.548, 4.125, -11.199], [3.195, 6.742, -11.037], [0.625, 1.478, -11.038], [-0.642, 5.432, -10.974], [-3.258, 6.624, -10.991], [1.884, 4.16, -10.178], [-1.328, 7.415, -9.595], [-1.403, 1.003, -9.686], [-3.874, 2.215, -9.79], [-6.316, 3.347, -9.598], [-3.6, 8.727, -9.595], [-2.622, 4.641, -9.617], [-0.275, 3.311, -9.51], [1.306, 6.416, -9.35], [-5.182, 5.741, -9.361], [-5.719, 7.717, -7.778], [-2.178, 2.738, -8.095], [-5.803, 4.211, -7.457], [1.885, 7.884, -7.445], [-1.837, 7.366, -7.313], [-0.754, 9.764, -7.552], [-1.865, 4.927, -7.267], [0.068, 7.683, -6.027], [-3.746, 3.851, -6.169], [-3.907, 7.699, -6.213], [-7.72, 3.868, -6.124], [0.064, 3.809, -6.275], [0.0, 9.616, -4.76], [-3.846, 5.77, -4.76], [-3.846, 9.616, -4.76], [0.0, 1.923, -4.76], [0.0, 5.77, -4.76], [1.923, 5.77, -3.4], [-1.923, 1.923, -3.4], [-1.923, 5.77, -3.4], [-1.923, 9.616, -3.4], [-5.77, 5.77, -3.4], [1.923, 7.693, -2.04], [-1.923, 3.846, -2.04], [-1.923, 7.693, -2.04], [-5.77, 3.846, -2.04], [-5.77, 7.693, -2.04], [-3.846, 7.693, -0.68], [-7.693, 3.846, -0.68], [0.0, 3.846, -0.68], [0.0, 7.693, -0.68], [-3.846, 3.846, -0.68], [-3.846, 9.616, 0.68], [0.0, 1.923, 0.68], [0.0, 5.77, 0.68], [0.0, 9.616, 0.68], [-3.846, 5.77, 0.68], [-1.923, 5.77, 2.04], [-1.923, 9.616, 2.04], [-5.77, 5.77, 2.04], [1.923, 5.77, 2.04], [-1.923, 1.923, 2.04], [-1.923, 7.693, 3.4], [-5.77, 3.846, 3.4], [-5.77, 7.693, 3.4], [1.923, 7.693, 3.4], [-1.923, 3.846, 3.4], [0.0, 3.846, 4.76], [0.0, 7.693, 4.76], [-3.846, 3.846, 4.76], [-3.846, 7.693, 4.76], [-3.846, 11.539, 4.76], [0.06, 5.759, 6.15], [0.08, 9.634, 6.061], [-3.856, 5.776, 6.162], [-3.884, 9.632, 6.107], [-0.027, 1.882, 6.138], [-1.792, 7.723, 8.352], [-5.796, 5.469, 7.49], [-1.894, 9.828, 7.299], [2.001, 5.975, 7.589], [-1.858, 5.504, 7.494], [-1.955, 1.929, 7.536], [-3.776, 3.767, 7.95], [2.807, 7.338, 9.484], [0.524, 8.655, 9.421], [0.695, 2.257, 9.527], [1.835, 4.882, 9.643], [-3.588, 7.499, 9.734], [-0.658, 6.083, 9.698], [-2.013, 3.366, 9.562], [-4.82, 4.899, 9.759], [-1.916, 10.094, 9.621], [-1.406, 1.553, 11.125], [-0.126, 4.12, 11.034], [-6.7, 4.156, 11.129], [-3.942, 2.948, 11.115], [1.117, 6.778, 11.236], [-3.982, 9.447, 11.16], [-5.307, 6.786, 11.252], [-1.494, 8.044, 11.041], [-2.738, 5.437, 11.074], [-0.792, 2.882, 12.23], [1.764, 8.06, 12.314], [-2.694, 2.246, 12.245], [-5.97, 5.43, 12.27], [-5.298, 3.562, 12.214], [-0.186, 0.98, 12.311], [1.08, 3.574, 12.296], [0.459, 5.426, 12.244], [-1.429, 4.806, 12.189], [2.415, 6.134, 12.306], [-0.797, 9.328, 12.203], [-3.348, 4.213, 12.25], [-2.71, 8.7, 12.235], [-3.376, 10.632, 12.337], [-4.631, 8.117, 12.279], [-0.227, 7.431, 12.244], [-3.98, 6.1, 12.26], [-2.106, 6.741, 12.196], [0.474, 2.274, 13.34], [-2.067, 3.549, 13.295], [3.032, 7.411, 13.382], [-2.056, 9.971, 13.309], [0.458, 8.696, 13.331], [-4.654, 4.831, 13.32], [1.752, 4.846, 13.343], [-0.828, 6.105, 13.287], [-3.353, 7.41, 13.316], [-3.355, 4.192, 14.385], [-0.807, 2.914, 14.404], [-3.35, 10.604, 14.407], [-0.16, 0.998, 14.425], [1.119, 3.555, 14.411], [2.398, 6.116, 14.424], [-0.805, 9.328, 14.411], [-5.929, 5.477, 14.405], [-2.718, 2.28, 14.398], [-1.446, 4.828, 14.388], [-0.177, 7.387, 14.39], [1.739, 8.056, 14.42], [-5.289, 3.557, 14.405], [-4.006, 6.12, 14.391], [-4.641, 8.046, 14.4], [-2.721, 8.694, 14.395], [0.457, 5.484, 14.398], [-2.083, 6.758, 14.392], [-4.001, 2.922, 15.469], [-1.45, 1.64, 15.479], [-6.567, 4.2, 15.476], [-1.446, 8.042, 15.464], [1.106, 6.764, 15.472], [-4.002, 9.328, 15.47], [-2.725, 5.478, 15.458], [-0.167, 4.201, 15.469], [-5.285, 6.765, 15.464], [-2.721, 8.686, 16.54], [-0.168, 7.406, 16.543], [2.402, 6.124, 16.541], [-4.003, 6.121, 16.539], [-1.446, 4.84, 16.541], [1.123, 3.558, 16.541], [-5.284, 3.556, 16.544], [-2.727, 2.278, 16.549], [-0.16, 0.994, 16.548], [-3.361, 4.199, 16.543], [-0.799, 2.916, 16.548], [-5.927, 5.482, 16.545], [-0.801, 9.325, 16.54], [1.761, 8.04, 16.547], [-3.364, 10.608, 16.545], [-2.085, 6.758, 16.539], [0.479, 5.476, 16.545], [-4.647, 8.044, 16.542], [0.48, 8.687, 17.618], [3.046, 7.403, 17.614], [-2.083, 9.969, 17.614], [-0.801, 6.125, 17.616], [1.768, 4.844, 17.612], [-3.365, 7.409, 17.611], [-2.081, 3.562, 17.621], [0.484, 2.279, 17.619], [-4.645, 4.844, 17.617], [-2.08, 6.771, 18.681], [0.488, 5.488, 18.683], [-4.641, 8.054, 18.688], [-3.364, 4.201, 18.689], [-0.797, 2.918, 18.692], [-5.926, 5.482, 18.689], [-0.804, 9.323, 18.683], [1.763, 8.038, 18.685], [-3.365, 10.604, 18.688], [-2.719, 2.272, 18.69], [-0.153, 0.988, 18.685], [-5.291, 3.558, 18.684], [-0.156, 7.4, 18.69], [2.414, 6.117, 18.69], [-2.729, 8.689, 18.688], [-1.436, 4.84, 18.69], [1.132, 3.558, 18.685], [-4.008, 6.127, 18.684], [1.138, 6.758, 19.765], [-4.003, 9.332, 19.773], [-1.45, 8.052, 19.76], [-0.135, 4.212, 19.762], [-5.282, 6.778, 19.762], [-2.724, 5.505, 19.759], [-1.433, 1.617, 19.762], [-6.573, 4.192, 19.762], [-4.019, 2.91, 19.758]]}, "structure_relaxed_in_r2scan": {"lattice_angstrom": [[3.846, 7.693, 0.0], [-7.693, 3.846, 0.0], [1.802, 1.34, 35.212]], "species": ["H", "H", "H", "H", "H", "H", "H", "H", "H", "H", "H", "H", "H", "H", "H", "H", "H", "H", "V", "V", "V", "V", "V", "V", "V", "V", "V", "H", "H", "H", "H", "H", "H", "H", "H", "H", "H", "H", "H", "H", "H", "H", "H", "H", "H", "V", "V", "V", "V", "V", "V", "V", "V", "V", "Si", "Si", "Si", "Si", "Si", "Si", "Si", "Si", "Si", "Si", "V", "Si", "Si", "Si", "Si", "Si", "Si", "Si", "Si", "Si", "Si", "Si", "Si", "Si", "Si", "Si", "Si", "Si", "Si", "Si", "Si", "Si", "Si", "Si", "Si", "Si", "Si", "Si", "Si", "Si", "Si", "Si", "Si", "Si", "Si", "Si", "Si", "Si", "Si", "Si", "Si", "Si", "Si", "Si", "Si", "Si", "Si", "Si", "Si", "Si", "Si", "Si", "Si", "Si", "Si", "Si", "Si", "Si", "Si", "Si", "Si", "Si", "V", "Si", "V", "Si", "Si", "Si", "Si", "Si", "Si", "Si", "V", "V", "V", "V", "V", "V", "V", "V", "V", "H", "H", "H", "H", "H", "H", "H", "H", "H", "H", "H", "H", "H", "H", "H", "H", "H", "H", "V", "V", "V", "V", "V", "V", "V", "V", "V", "H", "H", "H", "H", "H", "H", "H", "H", "H", "H", "H", "H", "H", "H", "H", "H", "H", "H", "V", "V", "V", "V", "V", "V", "V", "V", "V", "H", "H", "H", "H", "H", "H", "H", "H", "H", "H", "H", "H", "H", "H", "H", "H", "H", "H", "V", "V", "V", "V", "V", "V", "V", "V", "V", "H", "H", "H", "H", "H", "H", "H", "H", "H", "H", "H", "H", "H", "H", "H", "H", "H", "H", "V", "V", "V", "V", "V", "V", "V", "V", "V"], "cartesian_positions_angstrom": [[-2.592, 1.565, -14.393], [-5.18, 2.855, -14.412], [-0.056, 0.298, -14.379], [-1.962, 6.058, -14.388], [-3.239, 3.512, -14.399], [-0.695, 8.59, -14.391], [-0.673, 2.228, -14.349], [1.876, 7.317, -14.339], [0.61, 4.785, -14.322], [-5.811, 4.796, -14.378], [-0.012, 6.676, -14.341], [-1.298, 4.128, -14.36], [-3.257, 9.875, -14.37], [1.227, 2.859, -14.357], [2.529, 5.419, -14.329], [-2.618, 7.98, -14.358], [-4.511, 7.354, -14.35], [-3.9, 5.433, -14.375], [-3.894, 2.207, -13.38], [-1.332, 0.933, -13.309], [-6.462, 3.488, -13.355], [-2.595, 4.796, -13.338], [-1.33, 7.307, -13.318], [1.266, 6.041, -13.223], [-0.021, 3.501, -13.252], [-5.185, 6.089, -13.296], [-3.891, 8.623, -13.25], [-0.672, 8.597, -12.331], [-2.621, 1.57, -12.29], [-3.265, 3.514, -12.341], [-5.182, 2.846, -12.329], [-0.038, 0.291, -12.257], [1.918, 7.335, -12.186], [-0.668, 2.21, -12.221], [-5.877, 4.807, -12.296], [-3.257, 9.928, -12.213], [-0.052, 6.632, -12.204], [-3.872, 5.491, -12.262], [-1.297, 4.187, -12.236], [-2.629, 7.905, -12.215], [-1.96, 6.041, -12.176], [0.73, 4.715, -12.046], [2.559, 5.452, -12.088], [1.252, 2.863, -12.137], [-4.598, 7.377, -12.1], [0.564, 7.972, -11.246], [-2.002, 2.899, -11.262], [-1.921, 9.226, -11.277], [-4.569, 4.182, -11.341], [3.232, 6.815, -11.036], [0.588, 1.516, -11.115], [-0.621, 5.366, -11.082], [-3.29, 6.68, -11.067], [1.853, 4.175, -10.122], [-1.298, 7.307, -9.645], [-1.433, 1.075, -9.673], [-3.878, 2.309, -9.872], [-6.262, 3.408, -9.646], [-3.625, 8.756, -9.592], [-2.708, 4.685, -9.639], [-0.295, 3.298, -9.476], [1.326, 6.443, -9.326], [-5.174, 5.752, -9.407], [-5.743, 7.779, -7.741], [-2.255, 2.842, -8.062], [-5.84, 4.235, -7.468], [1.852, 7.934, -7.448], [-1.819, 7.422, -7.348], [-0.816, 9.768, -7.671], [-1.901, 4.973, -7.246], [0.058, 7.679, -6.008], [-3.815, 3.829, -6.169], [-3.881, 7.702, -6.198], [-7.752, 3.868, -6.125], [0.03, 3.821, -6.234], [0.0, 9.616, -4.76], [-3.846, 5.77, -4.76], [-3.846, 9.616, -4.76], [0.0, 1.923, -4.76], [0.0, 5.77, -4.76], [1.923, 5.77, -3.4], [-1.923, 1.923, -3.4], [-1.923, 5.77, -3.4], [-1.923, 9.616, -3.4], [-5.77, 5.77, -3.4], [1.923, 7.693, -2.04], [-1.923, 3.846, -2.04], [-1.923, 7.693, -2.04], [-5.77, 3.846, -2.04], [-5.77, 7.693, -2.04], [-3.846, 7.693, -0.68], [-7.693, 3.846, -0.68], [0.0, 3.846, -0.68], [0.0, 7.693, -0.68], [-3.846, 3.846, -0.68], [-3.846, 9.616, 0.68], [0.0, 1.923, 0.68], [0.0, 5.77, 0.68], [0.0, 9.616, 0.68], [-3.846, 5.77, 0.68], [-1.923, 5.77, 2.04], [-1.923, 9.616, 2.04], [-5.77, 5.77, 2.04], [1.923, 5.77, 2.04], [-1.923, 1.923, 2.04], [-1.923, 7.693, 3.4], [-5.77, 3.846, 3.4], [-5.77, 7.693, 3.4], [1.923, 7.693, 3.4], [-1.923, 3.846, 3.4], [0.0, 3.846, 4.76], [0.0, 7.693, 4.76], [-3.846, 3.846, 4.76], [-3.846, 7.693, 4.76], [-3.846, 11.539, 4.76], [0.061, 5.758, 6.169], [0.093, 9.635, 6.047], [-3.833, 5.793, 6.168], [-3.845, 9.629, 6.086], [-0.042, 1.868, 6.162], [-1.802, 7.755, 8.366], [-5.79, 5.428, 7.497], [-1.879, 9.84, 7.302], [2.048, 5.89, 7.563], [-1.846, 5.493, 7.525], [-1.993, 1.843, 7.565], [-3.735, 3.756, 7.984], [2.664, 7.308, 9.447], [0.578, 8.843, 9.576], [0.76, 2.311, 9.537], [1.862, 4.818, 9.634], [-3.594, 7.476, 9.754], [-0.687, 6.094, 9.729], [-1.96, 3.429, 9.569], [-4.798, 4.963, 9.757], [-1.888, 10.156, 9.615], [-1.419, 1.568, 11.111], [-0.113, 4.113, 11.055], [-6.693, 4.179, 11.158], [-3.961, 2.978, 11.163], [1.093, 6.728, 11.283], [-3.978, 9.457, 11.183], [-5.288, 6.782, 11.344], [-1.502, 8.043, 11.058], [-2.731, 5.423, 11.123], [-0.788, 2.889, 12.202], [1.76, 8.045, 12.268], [-2.696, 2.255, 12.215], [-5.975, 5.428, 12.279], [-5.325, 3.563, 12.224], [-0.2, 0.97, 12.295], [1.076, 3.56, 12.29], [0.455, 5.39, 12.241], [-1.418, 4.786, 12.174], [2.407, 6.114, 12.299], [-0.813, 9.333, 12.179], [-3.337, 4.215, 12.259], [-2.704, 8.711, 12.222], [-3.371, 10.636, 12.319], [-4.614, 8.131, 12.283], [-0.246, 7.418, 12.217], [-3.962, 6.09, 12.27], [-2.096, 6.735, 12.185], [0.464, 2.257, 13.341], [-2.066, 3.536, 13.291], [3.017, 7.388, 13.381], [-2.066, 9.968, 13.33], [0.448, 8.676, 13.277], [-4.651, 4.822, 13.33], [1.753, 4.823, 13.356], [-0.827, 6.083, 13.279], [-3.346, 7.404, 13.309], [-3.35, 4.18, 14.369], [-0.814, 2.901, 14.388], [-3.359, 10.596, 14.406], [-0.164, 0.98, 14.413], [1.111, 3.538, 14.406], [2.395, 6.096, 14.423], [-0.8, 9.307, 14.382], [-5.935, 5.464, 14.397], [-2.725, 2.256, 14.358], [-1.444, 4.816, 14.362], [-0.179, 7.38, 14.357], [1.717, 8.047, 14.394], [-5.296, 3.554, 14.396], [-4.0, 6.117, 14.375], [-4.631, 8.038, 14.392], [-2.728, 8.686, 14.382], [0.45, 5.469, 14.384], [-2.076, 6.748, 14.364], [-4.005, 2.904, 15.439], [-1.454, 1.622, 15.456], [-6.572, 4.188, 15.472], [-1.451, 8.03, 15.443], [1.106, 6.749, 15.46], [-4.004, 9.315, 15.469], [-2.72, 5.469, 15.432], [-0.174, 4.184, 15.45], [-5.283, 6.751, 15.454], [-2.718, 8.675, 16.54], [-0.17, 7.4, 16.532], [2.399, 6.117, 16.546], [-3.998, 6.108, 16.53], [-1.449, 4.833, 16.529], [1.12, 3.548, 16.536], [-5.281, 3.543, 16.538], [-2.733, 2.265, 16.533], [-0.169, 0.983, 16.548], [-3.367, 4.191, 16.524], [-0.801, 2.9, 16.537], [-5.931, 5.476, 16.539], [-0.803, 9.315, 16.528], [1.759, 8.029, 16.543], [-3.368, 10.6, 16.551], [-2.089, 6.75, 16.528], [0.478, 5.463, 16.539], [-4.653, 8.033, 16.541], [0.478, 8.676, 17.622], [3.044, 7.394, 17.632], [-2.082, 9.958, 17.621], [-0.802, 6.116, 17.613], [1.765, 4.833, 17.625], [-3.369, 7.395, 17.615], [-2.083, 3.548, 17.606], [0.482, 2.264, 17.624], [-4.65, 4.832, 17.616], [-2.081, 6.763, 18.689], [0.482, 5.482, 18.698], [-4.642, 8.047, 18.705], [-3.366, 4.192, 18.69], [-0.804, 2.907, 18.701], [-5.931, 5.469, 18.697], [-0.803, 9.315, 18.692], [1.759, 8.034, 18.704], [-3.364, 10.597, 18.709], [-2.718, 2.264, 18.698], [-0.157, 0.984, 18.705], [-5.296, 3.555, 18.697], [-0.156, 7.391, 18.695], [2.409, 6.11, 18.711], [-2.733, 8.681, 18.702], [-1.441, 4.832, 18.694], [1.122, 3.549, 18.694], [-4.018, 6.119, 18.692], [1.126, 6.756, 19.786], [-4.005, 9.325, 19.802], [-1.437, 8.04, 19.769], [-0.146, 4.196, 19.778], [-5.298, 6.76, 19.773], [-2.73, 5.49, 19.773], [-1.437, 1.611, 19.791], [-6.575, 4.192, 19.784], [-4.016, 2.902, 19.77]]}}, {"contact_face": "(110)", "contact_strains_percent": [2.7, -3.2], "area_angstrom2": 74.0, "formula": "H102Si88V56", "electron_barrier_eV": 0.49, "hole_barrier_eV": 0.63, "interface_energy_J_per_m2": 1.45, "depth_of_the_deepest_atom_whose_bonding_differs_from_the_bulks_angstrom": 4.0, "k_mesh": [4, 4, 1], "largest_force_eV_per_angstrom": 0.164, "relaxation_settled": true, "thickest_mixed_layer_angstrom": 0.5, "contact_atoms": 158, "contact_atoms_over_3.6_angstrom_from_the_semiconductors": 100, "structure_from_the_learned_potential": {"lattice_angstrom": [[3.846, 7.693, 0.0], [-7.693, 3.846, 0.0], [-1.455, -0.246, 37.259]], "species": ["H", "H", "V", "H", "H", "H", "H", "H", "V", "H", "H", "V", "H", "V", "H", "H", "V", "V", "H", "H", "H", "V", "V", "H", "V", "V", "H", "H", "H", "H", "V", "V", "H", "H", "H", "H", "V", "H", "V", "V", "H", "H", "H", "V", "H", "V", "V", "Si", "Si", "Si", "Si", "H", "V", "Si", "Si", "Si", "Si", "Si", "Si", "Si", "Si", "Si", "Si", "Si", "Si", "Si", "Si", "Si", "Si", "Si", "Si", "Si", "Si", "Si", "Si", "Si", "Si", "Si", "Si", "Si", "Si", "Si", "Si", "Si", "Si", "Si", "Si", "Si", "Si", "Si", "Si", "Si", "Si", "Si", "Si", "Si", "Si", "Si", "Si", "Si", "Si", "Si", "Si", "Si", "Si", "Si", "Si", "Si", "Si", "Si", "Si", "Si", "Si", "Si", "Si", "Si", "Si", "Si", "Si", "Si", "Si", "Si", "Si", "Si", "Si", "Si", "Si", "Si", "Si", "Si", "Si", "Si", "Si", "Si", "Si", "V", "Si", "Si", "V", "V", "H", "H", "H", "H", "H", "V", "V", "H", "H", "H", "H", "V", "H", "V", "H", "H", "V", "H", "V", "H", "H", "H", "V", "H", "H", "H", "V", "H", "V", "H", "H", "H", "H", "V", "V", "H", "H", "H", "V", "H", "V", "H", "H", "V", "H", "H", "H", "H", "V", "V", "H", "H", "V", "V", "V", "V", "V", "V", "H", "H", "H", "H", "H", "H", "H", "H", "H", "H", "H", "H", "V", "V", "V", "V", "V", "V", "H", "H", "H", "H", "H", "H", "H", "H", "H", "H", "H", "H", "V", "V", "V", "V", "V", "V", "H", "H", "H", "H", "H", "H", "H", "H", "H", "H", "H", "H"], "cartesian_positions_angstrom": [[-5.791, 7.147, -17.248], [-1.626, 2.692, -17.21], [2.078, 6.827, -17.252], [-6.77, 5.234, -17.225], [-4.822, 9.03, -17.232], [0.312, 6.508, -17.207], [-3.836, 11.009, -17.221], [1.294, 8.453, -17.196], [-4.996, 5.538, -17.206], [-0.661, 4.611, -17.189], [-3.235, 5.894, -17.162], [-3.051, 9.385, -17.178], [-2.247, 7.757, -17.157], [0.139, 3.006, -17.183], [-1.276, 9.732, -17.136], [-4.204, 3.925, -17.129], [-0.481, 8.122, -17.143], [-2.436, 4.287, -17.141], [1.617, 5.77, -15.87], [2.534, 7.825, -15.762], [-3.573, 8.358, -15.765], [-2.058, 1.787, -15.72], [-5.308, 8.013, -15.745], [-5.491, 4.585, -15.746], [-0.167, 5.57, -15.736], [-7.25, 4.296, -15.714], [-2.589, 10.333, -15.706], [-4.512, 6.44, -15.714], [0.058, 9.064, -15.682], [0.597, 3.931, -15.676], [-2.718, 6.823, -15.638], [-4.675, 2.979, -15.601], [-1.928, 5.223, -15.67], [-0.921, 7.212, -15.623], [-0.301, 2.105, -15.628], [-2.876, 3.396, -15.604], [2.435, 6.555, -14.511], [0.585, 6.5, -14.402], [-2.916, 9.161, -14.366], [-5.383, 5.647, -14.308], [-0.651, 4.726, -14.211], [-3.467, 5.95, -14.171], [-4.289, 4.07, -14.163], [-0.161, 8.134, -14.151], [-1.196, 9.653, -14.062], [0.087, 3.086, -14.09], [-2.519, 4.447, -14.104], [-2.1, 2.094, -13.337], [-6.981, 3.734, -13.401], [-5.47, 8.192, -13.27], [-2.076, 6.957, -13.133], [-6.522, 6.052, -13.022], [0.128, 5.694, -12.865], [1.868, 7.595, -12.416], [-0.756, 3.661, -11.692], [-3.164, 3.842, -11.661], [-3.797, 7.705, -11.658], [-0.31, 7.787, -11.548], [-0.031, 0.051, -11.202], [-0.032, 5.708, -10.323], [-3.819, 5.75, -10.306], [-3.841, 2.02, -10.234], [-3.794, 9.538, -10.144], [-0.03, 2.056, -10.085], [-5.724, 5.807, -8.871], [1.9, 5.733, -8.889], [-1.92, 5.781, -8.899], [-1.882, 9.649, -8.816], [-1.962, 1.898, -8.787], [-5.772, 3.884, -7.481], [1.91, 7.649, -7.485], [-1.881, 7.693, -7.496], [-1.947, 3.866, -7.494], [-5.756, 7.699, -7.477], [0.009, 7.682, -6.11], [-3.85, 3.858, -6.116], [-3.821, 7.7, -6.132], [-7.7, 3.846, -6.126], [-0.008, 3.842, -6.133], [0.0, 9.616, -4.76], [-3.846, 5.77, -4.76], [-3.846, 9.616, -4.76], [0.0, 1.923, -4.76], [0.0, 5.77, -4.76], [1.923, 5.77, -3.4], [-1.923, 1.923, -3.4], [-1.923, 5.77, -3.4], [-1.923, 9.616, -3.4], [-5.77, 5.77, -3.4], [1.923, 7.693, -2.04], [-1.923, 3.846, -2.04], [-1.923, 7.693, -2.04], [-5.77, 3.846, -2.04], [-5.77, 7.693, -2.04], [-3.846, 7.693, -0.68], [-7.693, 3.846, -0.68], [0.0, 3.846, -0.68], [0.0, 7.693, -0.68], [-3.846, 3.846, -0.68], [-3.846, 9.616, 0.68], [0.0, 1.923, 0.68], [0.0, 5.77, 0.68], [0.0, 9.616, 0.68], [-3.846, 5.77, 0.68], [-1.923, 5.77, 2.04], [-1.923, 9.616, 2.04], [-5.77, 5.77, 2.04], [1.923, 5.77, 2.04], [-1.923, 1.923, 2.04], [-1.923, 7.693, 3.4], [-5.77, 3.846, 3.4], [-5.77, 7.693, 3.4], [1.923, 7.693, 3.4], [-1.923, 3.846, 3.4], [0.0, 3.846, 4.76], [0.0, 7.693, 4.76], [-3.846, 3.846, 4.76], [-3.846, 7.693, 4.76], [-3.846, 11.539, 4.76], [-0.04, 5.742, 6.068], [-0.047, 9.623, 6.089], [-3.803, 5.774, 6.135], [-3.796, 9.647, 6.095], [-0.007, 1.906, 6.215], [1.907, 5.78, 7.308], [-5.688, 5.712, 7.518], [-1.873, 5.691, 7.536], [-2.047, 1.893, 7.517], [-1.922, 9.627, 7.624], [-5.622, 7.744, 8.689], [1.722, 7.554, 8.834], [-1.348, 7.526, 8.924], [-2.168, 3.777, 8.978], [-5.39, 3.884, 9.021], [-3.468, 8.534, 9.292], [0.144, 9.399, 9.651], [-3.869, 11.093, 9.793], [0.145, 4.483, 9.937], [0.521, 6.646, 11.084], [-3.873, 3.946, 11.044], [-0.199, 8.341, 11.114], [-3.017, 2.35, 11.147], [-0.516, 1.127, 11.096], [0.52, 2.983, 11.119], [-4.652, 5.608, 11.125], [-1.257, 2.803, 11.162], [-6.41, 5.12, 11.186], [-1.239, 6.28, 11.166], [1.418, 5.065, 11.205], [-2.134, 4.396, 11.229], [2.325, 6.887, 11.248], [-1.981, 7.914, 11.237], [-3.729, 7.523, 11.256], [-4.481, 9.194, 11.324], [-5.596, 3.574, 11.343], [-2.721, 9.512, 11.386], [0.301, 9.174, 12.632], [1.07, 7.558, 12.633], [0.926, 4.026, 12.609], [-1.772, 1.803, 12.646], [-5.978, 6.238, 12.649], [0.122, 5.668, 12.644], [2.853, 7.878, 12.647], [-3.417, 4.947, 12.664], [-0.847, 3.706, 12.667], [-4.31, 3.089, 12.688], [-4.218, 6.56, 12.672], [-6.909, 4.326, 12.709], [-1.658, 5.334, 12.674], [-5.014, 8.163, 12.745], [-2.45, 6.934, 12.727], [-1.448, 8.813, 12.751], [-4.009, 10.131, 12.784], [-2.234, 10.419, 12.798], [0.609, 6.598, 14.108], [0.462, 3.08, 14.116], [1.393, 4.97, 14.121], [-0.174, 8.221, 14.146], [-6.439, 5.311, 14.144], [-3.075, 2.402, 14.148], [-1.311, 2.744, 14.134], [-0.511, 1.127, 14.137], [2.386, 6.923, 14.14], [-3.865, 4.026, 14.162], [-2.099, 4.358, 14.148], [-3.723, 7.523, 14.171], [-4.67, 5.629, 14.164], [-1.151, 6.263, 14.159], [-4.522, 9.14, 14.19], [-1.95, 7.866, 14.202], [-5.624, 3.71, 14.222], [-2.755, 9.462, 14.233], [0.296, 9.155, 15.632], [-1.63, 5.306, 15.616], [-2.268, 10.436, 15.663], [-4.198, 6.583, 15.634], [2.855, 7.873, 15.607], [0.928, 4.025, 15.602], [-6.91, 4.359, 15.632], [-4.994, 8.192, 15.648], [-1.78, 1.799, 15.617], [0.144, 5.644, 15.605], [-4.339, 3.077, 15.65], [-2.429, 6.916, 15.661], [-0.837, 3.686, 15.615], [1.087, 7.536, 15.61], [-3.399, 4.969, 15.646], [-1.466, 8.819, 15.663], [-5.967, 6.25, 15.628], [-4.037, 10.104, 15.649], [-1.949, 7.87, 17.134], [-3.876, 4.027, 17.124], [-4.512, 9.15, 17.121], [-6.44, 5.304, 17.11], [0.614, 6.588, 17.087], [-1.31, 2.745, 17.105], [2.389, 6.92, 17.094], [0.462, 3.072, 17.088], [-0.176, 8.206, 17.115], [-2.102, 4.36, 17.107], [-2.74, 9.488, 17.145], [-4.668, 5.642, 17.126], [-3.076, 2.412, 17.115], [-1.155, 6.249, 17.106], [-5.642, 3.686, 17.142], [-3.72, 7.526, 17.129], [-0.515, 1.126, 17.095], [1.411, 4.967, 17.088], [-4.194, 6.586, 18.619], [-2.27, 10.432, 18.644], [0.935, 4.018, 18.564], [2.855, 7.872, 18.575], [-1.634, 5.307, 18.592], [0.293, 9.162, 18.591], [0.138, 5.625, 18.557], [-1.778, 1.804, 18.583], [-2.42, 6.926, 18.615], [-4.346, 3.089, 18.619], [-4.986, 8.194, 18.593], [-6.913, 4.349, 18.585], [-1.471, 8.815, 18.62], [-3.403, 4.965, 18.615], [-4.037, 10.1, 18.602], [-5.962, 6.248, 18.586], [1.093, 7.552, 18.559], [-0.838, 3.686, 18.579]]}, "structure_relaxed_in_r2scan": {"lattice_angstrom": [[3.846, 7.693, 0.0], [-7.693, 3.846, 0.0], [-1.405, -0.241, 37.255]], "species": ["H", "H", "V", "H", "H", "H", "H", "H", "V", "H", "H", "V", "H", "V", "H", "H", "V", "V", "H", "H", "H", "V", "V", "H", "V", "V", "H", "H", "H", "H", "V", "V", "H", "H", "H", "H", "V", "H", "V", "V", "H", "H", "H", "V", "H", "V", "V", "Si", "Si", "Si", "Si", "H", "V", "Si", "Si", "Si", "Si", "Si", "Si", "Si", "Si", "Si", "Si", "Si", "Si", "Si", "Si", "Si", "Si", "Si", "Si", "Si", "Si", "Si", "Si", "Si", "Si", "Si", "Si", "Si", "Si", "Si", "Si", "Si", "Si", "Si", "Si", "Si", "Si", "Si", "Si", "Si", "Si", "Si", "Si", "Si", "Si", "Si", "Si", "Si", "Si", "Si", "Si", "Si", "Si", "Si", "Si", "Si", "Si", "Si", "Si", "Si", "Si", "Si", "Si", "Si", "Si", "Si", "Si", "Si", "Si", "Si", "Si", "Si", "Si", "Si", "Si", "Si", "Si", "Si", "Si", "Si", "Si", "Si", "Si", "V", "Si", "Si", "V", "V", "H", "H", "H", "H", "H", "V", "V", "H", "H", "H", "H", "V", "H", "V", "H", "H", "V", "H", "V", "H", "H", "H", "V", "H", "H", "H", "V", "H", "V", "H", "H", "H", "H", "V", "V", "H", "H", "H", "V", "H", "V", "H", "H", "V", "H", "H", "H", "H", "V", "V", "H", "H", "V", "V", "V", "V", "V", "V", "H", "H", "H", "H", "H", "H", "H", "H", "H", "H", "H", "H", "V", "V", "V", "V", "V", "V", "H", "H", "H", "H", "H", "H", "H", "H", "H", "H", "H", "H", "V", "V", "V", "V", "V", "V", "H", "H", "H", "H", "H", "H", "H", "H", "H", "H", "H", "H"], "cartesian_positions_angstrom": [[-5.844, 7.141, -17.256], [-1.673, 2.702, -17.189], [2.016, 6.84, -17.269], [-6.825, 5.227, -17.224], [-4.88, 9.033, -17.242], [0.246, 6.51, -17.178], [-3.887, 11.02, -17.227], [1.231, 8.473, -17.179], [-5.05, 5.524, -17.217], [-0.713, 4.618, -17.156], [-3.289, 5.893, -17.151], [-3.113, 9.387, -17.14], [-2.314, 7.745, -17.132], [0.09, 3.007, -17.152], [-1.333, 9.74, -17.124], [-4.26, 3.906, -17.121], [-0.538, 8.123, -17.12], [-2.492, 4.287, -17.123], [1.568, 5.778, -15.878], [2.485, 7.834, -15.76], [-3.624, 8.38, -15.716], [-2.114, 1.797, -15.739], [-5.352, 8.016, -15.782], [-5.526, 4.559, -15.764], [-0.214, 5.574, -15.702], [-7.278, 4.281, -15.736], [-2.625, 10.305, -15.668], [-4.592, 6.428, -15.716], [0.02, 9.066, -15.669], [0.546, 3.916, -15.649], [-2.801, 6.804, -15.628], [-4.716, 2.959, -15.607], [-1.983, 5.236, -15.664], [-0.975, 7.226, -15.602], [-0.351, 2.097, -15.591], [-2.921, 3.415, -15.59], [2.427, 6.539, -14.535], [0.583, 6.513, -14.388], [-2.868, 9.144, -14.317], [-5.434, 5.607, -14.344], [-0.695, 4.704, -14.16], [-3.606, 5.958, -14.017], [-4.339, 4.078, -14.144], [-0.167, 8.14, -14.15], [-1.17, 9.66, -13.974], [0.092, 3.071, -14.089], [-2.581, 4.524, -14.14], [-2.15, 2.166, -13.341], [-7.019, 3.717, -13.386], [-5.464, 8.166, -13.282], [-2.085, 6.893, -13.162], [-6.498, 6.075, -13.015], [0.145, 5.69, -12.861], [1.886, 7.613, -12.458], [-0.725, 3.642, -11.667], [-3.118, 3.852, -11.619], [-3.811, 7.685, -11.677], [-0.322, 7.796, -11.6], [-0.036, 0.051, -11.192], [-0.002, 5.705, -10.322], [-3.804, 5.745, -10.289], [-3.821, 2.004, -10.24], [-3.784, 9.518, -10.162], [-0.004, 2.055, -10.058], [-5.698, 5.79, -8.85], [1.918, 5.734, -8.895], [-1.902, 5.78, -8.892], [-1.867, 9.638, -8.824], [-1.954, 1.89, -8.78], [-5.765, 3.868, -7.478], [1.925, 7.643, -7.477], [-1.872, 7.69, -7.492], [-1.938, 3.861, -7.488], [-5.746, 7.698, -7.48], [0.017, 7.682, -6.109], [-3.846, 3.855, -6.115], [-3.816, 7.701, -6.13], [-7.69, 3.844, -6.122], [0.003, 3.842, -6.133], [0.0, 9.616, -4.76], [-3.846, 5.77, -4.76], [-3.846, 9.616, -4.76], [0.0, 1.923, -4.76], [0.0, 5.77, -4.76], [1.923, 5.77, -3.4], [-1.923, 1.923, -3.4], [-1.923, 5.77, -3.4], [-1.923, 9.616, -3.4], [-5.77, 5.77, -3.4], [1.923, 7.693, -2.04], [-1.923, 3.846, -2.04], [-1.923, 7.693, -2.04], [-5.77, 3.846, -2.04], [-5.77, 7.693, -2.04], [-3.846, 7.693, -0.68], [-7.693, 3.846, -0.68], [0.0, 3.846, -0.68], [0.0, 7.693, -0.68], [-3.846, 3.846, -0.68], [-3.846, 9.616, 0.68], [0.0, 1.923, 0.68], [0.0, 5.77, 0.68], [0.0, 9.616, 0.68], [-3.846, 5.77, 0.68], [-1.923, 5.77, 2.04], [-1.923, 9.616, 2.04], [-5.77, 5.77, 2.04], [1.923, 5.77, 2.04], [-1.923, 1.923, 2.04], [-1.923, 7.693, 3.4], [-5.77, 3.846, 3.4], [-5.77, 7.693, 3.4], [1.923, 7.693, 3.4], [-1.923, 3.846, 3.4], [0.0, 3.846, 4.76], [0.0, 7.693, 4.76], [-3.846, 3.846, 4.76], [-3.846, 7.693, 4.76], [-3.846, 11.539, 4.76], [-0.048, 5.742, 6.076], [-0.042, 9.617, 6.09], [-3.799, 5.77, 6.14], [-3.792, 9.656, 6.096], [-0.0, 1.901, 6.214], [1.903, 5.823, 7.3], [-5.683, 5.701, 7.53], [-1.881, 5.701, 7.569], [-2.041, 1.895, 7.518], [-1.902, 9.639, 7.602], [-5.614, 7.769, 8.659], [1.722, 7.552, 8.884], [-1.34, 7.557, 8.956], [-2.144, 3.775, 9.005], [-5.403, 3.871, 9.051], [-3.459, 8.551, 9.311], [0.143, 9.471, 9.639], [-3.854, 11.067, 9.789], [0.186, 4.477, 9.949], [0.495, 6.654, 11.1], [-3.885, 3.958, 11.089], [-0.223, 8.359, 11.092], [-3.006, 2.382, 11.153], [-0.538, 1.133, 11.008], [0.528, 2.994, 11.052], [-4.671, 5.636, 11.088], [-1.246, 2.805, 11.189], [-6.456, 5.128, 11.201], [-1.278, 6.254, 11.129], [1.416, 5.084, 11.196], [-2.128, 4.411, 11.219], [2.311, 6.866, 11.252], [-1.988, 7.898, 11.3], [-3.757, 7.475, 11.215], [-4.48, 9.167, 11.39], [-5.607, 3.585, 11.349], [-2.707, 9.515, 11.358], [0.3, 9.19, 12.604], [1.072, 7.567, 12.61], [0.905, 4.027, 12.601], [-1.761, 1.815, 12.621], [-5.994, 6.226, 12.627], [0.126, 5.684, 12.63], [2.872, 7.884, 12.646], [-3.414, 4.947, 12.652], [-0.857, 3.71, 12.667], [-4.318, 3.1, 12.672], [-4.22, 6.551, 12.69], [-6.907, 4.344, 12.713], [-1.649, 5.339, 12.692], [-5.029, 8.146, 12.75], [-2.453, 6.924, 12.737], [-1.451, 8.815, 12.743], [-4.02, 10.139, 12.786], [-2.252, 10.422, 12.823], [0.608, 6.605, 14.104], [0.465, 3.088, 14.106], [1.373, 4.971, 14.108], [-0.168, 8.234, 14.129], [-6.439, 5.31, 14.151], [-3.072, 2.405, 14.123], [-1.302, 2.755, 14.118], [-0.515, 1.133, 14.134], [2.38, 6.943, 14.129], [-3.863, 4.026, 14.167], [-2.1, 4.368, 14.149], [-3.728, 7.527, 14.174], [-4.673, 5.628, 14.168], [-1.149, 6.263, 14.16], [-4.533, 9.158, 14.185], [-1.943, 7.87, 14.224], [-5.623, 3.717, 14.226], [-2.762, 9.46, 14.245], [0.299, 9.164, 15.614], [-1.63, 5.31, 15.62], [-2.268, 10.441, 15.665], [-4.202, 6.584, 15.634], [2.855, 7.883, 15.612], [0.925, 4.025, 15.597], [-6.914, 4.366, 15.632], [-4.997, 8.202, 15.645], [-1.778, 1.814, 15.606], [0.144, 5.652, 15.606], [-4.338, 3.09, 15.652], [-2.434, 6.92, 15.667], [-0.84, 3.692, 15.606], [1.081, 7.538, 15.61], [-3.402, 4.971, 15.646], [-1.467, 8.828, 15.67], [-5.972, 6.253, 15.626], [-4.046, 10.112, 15.651], [-1.955, 7.877, 17.134], [-3.87, 4.034, 17.129], [-4.514, 9.156, 17.131], [-6.445, 5.306, 17.107], [0.608, 6.587, 17.102], [-1.311, 2.76, 17.1], [2.383, 6.927, 17.094], [0.457, 3.078, 17.082], [-0.177, 8.225, 17.117], [-2.103, 4.376, 17.118], [-2.746, 9.494, 17.148], [-4.668, 5.65, 17.127], [-3.081, 2.415, 17.115], [-1.165, 6.254, 17.119], [-5.642, 3.69, 17.143], [-3.728, 7.529, 17.131], [-0.522, 1.14, 17.09], [1.405, 4.971, 17.086], [-4.2, 6.593, 18.623], [-2.273, 10.433, 18.64], [0.931, 4.016, 18.551], [2.856, 7.886, 18.56], [-1.638, 5.314, 18.618], [0.296, 9.179, 18.606], [0.129, 5.629, 18.561], [-1.774, 1.828, 18.594], [-2.428, 6.941, 18.633], [-4.349, 3.103, 18.628], [-4.988, 8.212, 18.61], [-6.917, 4.351, 18.579], [-1.477, 8.815, 18.631], [-3.41, 4.969, 18.632], [-4.047, 10.099, 18.62], [-5.968, 6.248, 18.582], [1.086, 7.566, 18.556], [-0.851, 3.688, 18.594]]}}], "notes_on_the_results": {"notes": ["in 3 of its 4 cells the two crystals have mixed, so the interface isn't abrupt: the barrier there is that of the mixed layer found, and not of the contact's own crystal and face, and the interface energy includes the heat of that reaction, as far as this thin cell and short search let it go", "the search could add or remove atoms at the chemical potentials given, as if from a reservoir, and the interface energy includes what that gained; had the two crystals been their only source, with pure elements left over, the same cells would give 1.67 J/m², or less if those elements reacted in turn"]}, "run_times": ["structure search with the learned potential PET-MAD, 8 runs (142 to 401 atoms): 812 to 2,642 s each on 16 vCPUs (AMD EPYC, Intel Xeon).", "r²SCAN relaxation in our DFT code (392 atoms): 1,081 s on 60 vCPUs (AMD EPYC).", "r²SCAN single point in our DFT code (392 atoms): 1,438 s on 60 vCPUs (AMD EPYC).", "r²SCAN relaxation in our DFT code, 3 runs (235 to 253 atoms): 274 to 789 s each on 16 vCPUs (AMD EPYC, Intel Xeon).", "r²SCAN single point in our DFT code, 3 runs (235 to 253 atoms): 206 to 305 s each on 16 vCPUs (AMD EPYC, Intel Xeon)."]}